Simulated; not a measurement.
{"material": "Sb in Au at 600 K", "family": "solutes at the grain boundaries of liners, plugs and other chip metals", "design": {"metal": "Au", "solute": "Sb", "kelvin": 600}, "subject": "A solute's segregation to high-angle grain boundaries of a metal", "method": "The DFT code: r²SCAN with PAW at 420 eV and Gaussian smearing of 0.2 eV, extrapolated to none, with spin where the host is Co, and a starting spin on solutes that may keep one. One solute lies in a crystal of 96 to 128 atoms, or at one of three high-angle boundaries in a periodic bicrystal of 80 to 112. The learned potential PET-OMat (or PET-MAD, for Ti, and for O and F in Co, Mo and W) picks up to four sites at each, and DFT relaxes them. The boundaries' widths, the harmonic vibrations and the thermal expansion come from such a potential. White and Coghlan's isotherm combines the sites. Each energy is corrected, from DFT's stress, for the strain that the cell would release if the grain could swell or the boundary widen. The boundary's stiffness is the potential's.", "check_against_measurements": {"summary": "No usable free energy of one solute was found measured in any of these metals, so the checks are on others. On fourteen pairs in Cu, Ni, Al, Pt and Nb, the change between two solutes was 0.28 eV off, against 0.46 for predicting no change, and on ten in Fe it was 0.55 against 0.35, mostly since P and S were 1.1 and 0.7 eV too strong, with nearly every large change in the right direction. The measured values were about 0.6 of ours, so the error grows with the strength. Four pairs in hcp metals were checked, which is too few for a verdict. Ca and Y in Mg (−0.37 and −0.25 eV) were near the −0.32 and −0.27 that we derived from single boundaries' profiles (Mouhib 2024, whose own value from the peak is about −0.16, and Robson 2016). Co and Cr in Zr were too strong by 1.2 and 0.5 eV, against tracer diffusion's −0.07 and 0 (Corvalán Moya 2007), and the cause is unchecked. In an as-grown Ru film, which needn't be at equilibrium, one impurity that segregates in our calculation wasn't enriched at the boundaries (Wang and co-workers). Nothing checks the deepest site or the added volume, and the clean boundaries' energies, which the reports print, failed a check against hot metals, by threefold in W and Mo.", "properties": {"free energy of segregation to the boundaries": {"bar": "unchecked", "least_change_taken_as_resolved": "0.7 eV"}}, "failed": {"a clean boundary's energy": "an error in a change of 0.60 in the logarithm, against a bar of 0.30 and 0.50 for predicting no change"}}, "limits": "Three ordered boundaries stand for a polycrystal's. The sites fill independently, so solutes neither attract nor repel one another, beyond their own images 5 to 10 Å away. Whether the solute would dissolve or precipitate isn't tested. A site is set aside if the boundary rebuilds around it and stays so without the solute. In the small cell one grain can slide about 1 Å towards a solute. Such sites are kept, and their number is rough. A solute with no preference comes out near −0.05 eV, since the sites that are counted can make several monolayers. The boundaries in Ti, hcp Co and Au include twins or other boundaries of low energy, since some that are more general rebuild in the potential. r²SCAN in the DFT code gives hcp Co a fault of −75 mJ/m², against a measured 27 (Korner 1983), and magnetises Pd, which is held nonmagnetic here. The causes are unchecked. A solute with spin starts from one state in each cell, and no lower one is sought. In test cells of non-magnetic metals, of which only Cu's had a grain boundary, other starts lowered none by more than 0.13 eV, except Co in Au (0.7 eV). At the twist boundaries of Ti and hcp Co, the k-mesh lacks some of the cell's symmetry along its long axis, which the DFT code may warn of. The effect wasn't measured.", "values": [{"property": "volume that one dissolved atom adds", "value": 7.195, "unit": "Å³"}, {"property": "free energy of segregation to the boundaries", "value": -0.408, "unit": "eV"}, {"property": "segregation energy at the deepest site that was calculated", "value": -0.535, "unit": "eV"}], "free_energy_of_segregation_eV_by_kelvin": {"400": -0.444, "500": -0.425, "600": -0.408, "700": -0.394, "800": -0.385, "900": -0.379}, "report": "Au is fcc here, with a = 4.124 Å and a bulk modulus of 153 GPa.\nIn the grain, Sb (in place of one Au, 12 neighbours at 2.97 Å and the next at 4.14) changes the volume by +7.19 Å³, or +41% of one Au atom's. The learned potential PET-OMat relaxed that cell, and r²SCAN's forces on it were too small to ask for a further step.\nThe energy to move one Sb from the grain to each site, without vibrations, so that a negative one attracts it. The learned potential PET-OMat picked and first relaxed these sites, and r²SCAN in the DFT code relaxed them further wherever its forces asked for that. A site's number names a place in that clean boundary, and is the same for every solute in this metal. Its count can take in other sites that are nearly alike.\n  Σ9(221) tilt, clean 0.28 J/m² at 0 K:\n    -0.33 eV, counted as 7.8 sites/nm² (in place of one Au, 0.1 Å from site 3, with like sites only 2.92 Å apart, 10 neighbours at 2.75–3.02 Å and the next at 3.65)\n    -0.26 eV, counted as 7.8 sites/nm² (in place of one Au, 0.0 Å from site 1, with like sites only 2.92 Å apart, 10 neighbours at 2.79–2.97 Å and the next at 4.01)\n    -0.22 eV, counted as 7.8 sites/nm² (in place of one Au, 0.1 Å from site 4, with like sites only 2.92 Å apart, 12 neighbours at 2.85–3.46 Å and the next at 3.99)\n  Σ11(113) tilt, clean 0.12 J/m² at 0 K:\n    -0.24 eV, counted as 14.2 sites/nm² (in place of one Au, 0.1 Å from site 1, with like sites only 2.75 Å apart, 11 neighbours at 2.73–3.08 Å and the next at 3.96)\n    -0.22 eV, counted as 7.1 sites/nm² (in place of one Au, 0.1 Å from site 3, with like sites only 2.92 Å apart, 12 neighbours at 2.93–3.08 Å and the next at 4.09)\n    -0.09 eV, counted as 14.2 sites/nm² (in place of one Au, 0.1 Å from site 2, with like sites only 2.92 Å apart, 12 neighbours at 2.89–3.06 Å and the next at 4.08)\n  Σ5(100) twist, clean 0.32 J/m² at 0 K:\n    -0.54 eV, counted as 4.7 sites/nm² (in place of one Au, 0.2 Å from site 2, 12 neighbours at 2.89–3.31 Å and the next at 4.02)\n    -0.52 eV, counted as 18.8 sites/nm² (in place of one Au, 0.1 Å from site 1, with like sites only 2.70 Å apart, 10 neighbours at 2.69–3.12 Å and the next at 3.68)\n    -0.17 eV, counted as 18.8 sites/nm² (in place of one Au, 0.2 Å from site 3, 12 neighbours at 2.86–3.13 Å and the next at 3.96)\n    -0.08 eV, counted as 9.4 sites/nm² (interstitial, 9 neighbours at 2.65–3.07 Å and the next at 3.54)\nTo the three boundaries together, at 600 K and a quarter of a monolayer, the free energy of segregation is -0.41 eV. It would be -0.48 without the vibrations and thermal expansion, which are the learned potential's, on the structures that it relaxed.", "cells": [{"cell": "clean grain", "dft_version": "0.2.0", "k_mesh": [6, 6, 6], "energy_eV": -1421658.4147126144, "stress_GPa": [[-0.0061, 0.0, 0.0], [0.0, -0.0061, 0.0], [0.0, 0.0, -0.0061]], "total_site_moment_bohr_magnetons": 0.0, "start_made_by": "the ideal lattice", "start_angstrom": {"symbols": ["Au", "Au", "Au", "Au", "Au", "Au", "Au", "Au", "Au", "Au", "Au", "Au", "Au", "Au", "Au", "Au", "Au", "Au", "Au", "Au", "Au", "Au", "Au", "Au", "Au", "Au", "Au", "Au", "Au", "Au", "Au", "Au", "Au", "Au", "Au", "Au", "Au", "Au", "Au", "Au", "Au", "Au", "Au", "Au", "Au", "Au", "Au", "Au", "Au", "Au", "Au", "Au", "Au", "Au", "Au", "Au", "Au", "Au", "Au", "Au", "Au", "Au", "Au", "Au", "Au", "Au", "Au", "Au", "Au", "Au", "Au", "Au", "Au", "Au", "Au", "Au", "Au", "Au", "Au", "Au", "Au", "Au", "Au", "Au", "Au", "Au", "Au", "Au", "Au", "Au", "Au", "Au", "Au", "Au", "Au", "Au", "Au", "Au", "Au", "Au", "Au", "Au", "Au", "Au", "Au", "Au", "Au", "Au"], "cell": [[12.3729, 0.0, 0.0], [0.0, 12.3729, 0.0], [0.0, 0.0, 12.3729]], "positions": [[0.0, 0.0, 0.0], [0.0, 2.06215, 2.06215], [2.06215, 0.0, 2.06215], [2.06215, 2.06215, 0.0], [0.0, 0.0, 4.1243], [0.0, 2.06215, 6.18645], [2.06215, 0.0, 6.18645], [2.06215, 2.06215, 4.1243], [0.0, 0.0, 8.2486], [0.0, 2.06215, 10.31075], [2.06215, 0.0, 10.31075], [2.06215, 2.06215, 8.2486], [0.0, 4.1243, 0.0], [0.0, 6.18645, 2.06215], [2.06215, 4.1243, 2.06215], [2.06215, 6.18645, 0.0], [0.0, 4.1243, 4.1243], [0.0, 6.18645, 6.18645], [2.06215, 4.1243, 6.18645], [2.06215, 6.18645, 4.1243], [0.0, 4.1243, 8.2486], [0.0, 6.18645, 10.31075], [2.06215, 4.1243, 10.31075], [2.06215, 6.18645, 8.2486], [0.0, 8.2486, 0.0], [0.0, 10.31075, 2.06215], [2.06215, 8.2486, 2.06215], [2.06215, 10.31075, 0.0], [0.0, 8.2486, 4.1243], [0.0, 10.31075, 6.18645], [2.06215, 8.2486, 6.18645], [2.06215, 10.31075, 4.1243], [0.0, 8.2486, 8.2486], [0.0, 10.31075, 10.31075], [2.06215, 8.2486, 10.31075], [2.06215, 10.31075, 8.2486], [4.1243, 0.0, 0.0], [4.1243, 2.06215, 2.06215], [6.18645, 0.0, 2.06215], [6.18645, 2.06215, 0.0], [4.1243, 0.0, 4.1243], [4.1243, 2.06215, 6.18645], [6.18645, 0.0, 6.18645], [6.18645, 2.06215, 4.1243], [4.1243, 0.0, 8.2486], [4.1243, 2.06215, 10.31075], [6.18645, 0.0, 10.31075], [6.18645, 2.06215, 8.2486], [4.1243, 4.1243, 0.0], [4.1243, 6.18645, 2.06215], [6.18645, 4.1243, 2.06215], [6.18645, 6.18645, 0.0], [4.1243, 4.1243, 4.1243], [4.1243, 6.18645, 6.18645], [6.18645, 4.1243, 6.18645], [6.18645, 6.18645, 4.1243], [4.1243, 4.1243, 8.2486], [4.1243, 6.18645, 10.31075], [6.18645, 4.1243, 10.31075], [6.18645, 6.18645, 8.2486], [4.1243, 8.2486, 0.0], [4.1243, 10.31075, 2.06215], [6.18645, 8.2486, 2.06215], [6.18645, 10.31075, 0.0], [4.1243, 8.2486, 4.1243], [4.1243, 10.31075, 6.18645], [6.18645, 8.2486, 6.18645], [6.18645, 10.31075, 4.1243], [4.1243, 8.2486, 8.2486], [4.1243, 10.31075, 10.31075], [6.18645, 8.2486, 10.31075], [6.18645, 10.31075, 8.2486], [8.2486, 0.0, 0.0], [8.2486, 2.06215, 2.06215], [10.31075, 0.0, 2.06215], [10.31075, 2.06215, 0.0], [8.2486, 0.0, 4.1243], [8.2486, 2.06215, 6.18645], [10.31075, 0.0, 6.18645], [10.31075, 2.06215, 4.1243], [8.2486, 0.0, 8.2486], [8.2486, 2.06215, 10.31075], [10.31075, 0.0, 10.31075], [10.31075, 2.06215, 8.2486], [8.2486, 4.1243, 0.0], [8.2486, 6.18645, 2.06215], [10.31075, 4.1243, 2.06215], [10.31075, 6.18645, 0.0], [8.2486, 4.1243, 4.1243], [8.2486, 6.18645, 6.18645], [10.31075, 4.1243, 6.18645], [10.31075, 6.18645, 4.1243], [8.2486, 4.1243, 8.2486], [8.2486, 6.18645, 10.31075], [10.31075, 4.1243, 10.31075], [10.31075, 6.18645, 8.2486], [8.2486, 8.2486, 0.0], [8.2486, 10.31075, 2.06215], [10.31075, 8.2486, 2.06215], [10.31075, 10.31075, 0.0], [8.2486, 8.2486, 4.1243], [8.2486, 10.31075, 6.18645], [10.31075, 8.2486, 6.18645], [10.31075, 10.31075, 4.1243], [8.2486, 8.2486, 8.2486], [8.2486, 10.31075, 10.31075], [10.31075, 8.2486, 10.31075], [10.31075, 10.31075, 8.2486]]}, "relaxed_by_dft_angstrom": {"symbols": ["Au", "Au", "Au", "Au", "Au", "Au", "Au", "Au", "Au", "Au", "Au", "Au", "Au", "Au", "Au", "Au", "Au", "Au", "Au", "Au", "Au", "Au", "Au", "Au", "Au", "Au", "Au", "Au", "Au", "Au", "Au", "Au", "Au", "Au", "Au", "Au", "Au", "Au", "Au", "Au", "Au", "Au", "Au", "Au", "Au", "Au", "Au", "Au", "Au", "Au", "Au", "Au", "Au", "Au", "Au", "Au", "Au", "Au", "Au", "Au", "Au", "Au", "Au", "Au", "Au", "Au", "Au", "Au", "Au", "Au", "Au", "Au", "Au", "Au", "Au", "Au", "Au", "Au", "Au", "Au", "Au", "Au", "Au", "Au", "Au", "Au", "Au", "Au", "Au", "Au", "Au", "Au", "Au", "Au", "Au", "Au", "Au", "Au", "Au", "Au", "Au", "Au", "Au", "Au", "Au", "Au", "Au", "Au"], "cell": [[12.3729, 0.0, 0.0], [0.0, 12.3729, 0.0], [0.0, 0.0, 12.3729]], "positions": [[0.0, 0.0, 0.0], [0.0, 2.06215, 2.06215], [2.06215, 0.0, 2.06215], [2.06215, 2.06215, 0.0], [0.0, 0.0, 4.1243], [0.0, 2.06215, 6.18645], [2.06215, 0.0, 6.18645], [2.06215, 2.06215, 4.1243], [0.0, 0.0, 8.2486], [0.0, 2.06215, 10.31075], [2.06215, 0.0, 10.31075], [2.06215, 2.06215, 8.2486], [0.0, 4.1243, 0.0], [0.0, 6.18645, 2.06215], [2.06215, 4.1243, 2.06215], [2.06215, 6.18645, 0.0], [0.0, 4.1243, 4.1243], [0.0, 6.18645, 6.18645], [2.06215, 4.1243, 6.18645], [2.06215, 6.18645, 4.1243], [0.0, 4.1243, 8.2486], [0.0, 6.18645, 10.31075], [2.06215, 4.1243, 10.31075], [2.06215, 6.18645, 8.2486], [0.0, 8.2486, 0.0], [0.0, 10.31075, 2.06215], [2.06215, 8.2486, 2.06215], [2.06215, 10.31075, 0.0], [0.0, 8.2486, 4.1243], [0.0, 10.31075, 6.18645], [2.06215, 8.2486, 6.18645], [2.06215, 10.31075, 4.1243], [0.0, 8.2486, 8.2486], [0.0, 10.31075, 10.31075], [2.06215, 8.2486, 10.31075], [2.06215, 10.31075, 8.2486], [4.1243, 0.0, 0.0], [4.1243, 2.06215, 2.06215], [6.18645, 0.0, 2.06215], [6.18645, 2.06215, 0.0], [4.1243, 0.0, 4.1243], [4.1243, 2.06215, 6.18645], [6.18645, 0.0, 6.18645], [6.18645, 2.06215, 4.1243], [4.1243, 0.0, 8.2486], [4.1243, 2.06215, 10.31075], [6.18645, 0.0, 10.31075], [6.18645, 2.06215, 8.2486], [4.1243, 4.1243, 0.0], [4.1243, 6.18645, 2.06215], [6.18645, 4.1243, 2.06215], [6.18645, 6.18645, 0.0], [4.1243, 4.1243, 4.1243], [4.1243, 6.18645, 6.18645], [6.18645, 4.1243, 6.18645], [6.18645, 6.18645, 4.1243], [4.1243, 4.1243, 8.2486], [4.1243, 6.18645, 10.31075], [6.18645, 4.1243, 10.31075], [6.18645, 6.18645, 8.2486], [4.1243, 8.2486, 0.0], [4.1243, 10.31075, 2.06215], [6.18645, 8.2486, 2.06215], [6.18645, 10.31075, 0.0], [4.1243, 8.2486, 4.1243], [4.1243, 10.31075, 6.18645], [6.18645, 8.2486, 6.18645], [6.18645, 10.31075, 4.1243], [4.1243, 8.2486, 8.2486], [4.1243, 10.31075, 10.31075], [6.18645, 8.2486, 10.31075], [6.18645, 10.31075, 8.2486], [8.2486, 0.0, 0.0], [8.2486, 2.06215, 2.06215], [10.31075, 0.0, 2.06215], [10.31075, 2.06215, 0.0], [8.2486, 0.0, 4.1243], [8.2486, 2.06215, 6.18645], [10.31075, 0.0, 6.18645], [10.31075, 2.06215, 4.1243], [8.2486, 0.0, 8.2486], [8.2486, 2.06215, 10.31075], [10.31075, 0.0, 10.31075], [10.31075, 2.06215, 8.2486], [8.2486, 4.1243, 0.0], [8.2486, 6.18645, 2.06215], [10.31075, 4.1243, 2.06215], [10.31075, 6.18645, 0.0], [8.2486, 4.1243, 4.1243], [8.2486, 6.18645, 6.18645], [10.31075, 4.1243, 6.18645], [10.31075, 6.18645, 4.1243], [8.2486, 4.1243, 8.2486], [8.2486, 6.18645, 10.31075], [10.31075, 4.1243, 10.31075], [10.31075, 6.18645, 8.2486], [8.2486, 8.2486, 0.0], [8.2486, 10.31075, 2.06215], [10.31075, 8.2486, 2.06215], [10.31075, 10.31075, 0.0], [8.2486, 8.2486, 4.1243], [8.2486, 10.31075, 6.18645], [10.31075, 8.2486, 6.18645], [10.31075, 10.31075, 4.1243], [8.2486, 8.2486, 8.2486], [8.2486, 10.31075, 10.31075], [10.31075, 8.2486, 10.31075], [10.31075, 10.31075, 8.2486]]}}, {"cell": "grain with one Sb", "site": "in place of one Au, 12 neighbours at 2.97 Å and the next at 4.14", "energy_from_the_grain_eV": 0.0, "k_mesh": [6, 6, 6], "energy_eV": -1414993.4290743803, "stress_GPa": [[-0.5865, -0.0, -0.0], [-0.0, -0.5865, -0.0], [-0.0, -0.0, -0.5865]], "total_site_moment_bohr_magnetons": 0.0, "start_made_by": "relaxation in the learned potential PET-OMat", "start_angstrom": {"symbols": ["Sb", "Au", "Au", "Au", "Au", "Au", "Au", "Au", "Au", "Au", "Au", "Au", "Au", "Au", "Au", "Au", "Au", "Au", "Au", "Au", "Au", "Au", "Au", "Au", "Au", "Au", "Au", "Au", "Au", "Au", "Au", "Au", "Au", "Au", "Au", "Au", "Au", "Au", "Au", "Au", "Au", "Au", "Au", "Au", "Au", "Au", "Au", "Au", "Au", "Au", "Au", "Au", "Au", "Au", "Au", "Au", "Au", "Au", "Au", "Au", "Au", "Au", "Au", "Au", "Au", "Au", "Au", "Au", "Au", "Au", "Au", "Au", "Au", "Au", "Au", "Au", "Au", "Au", "Au", "Au", "Au", "Au", "Au", "Au", "Au", "Au", "Au", "Au", "Au", "Au", "Au", "Au", "Au", "Au", "Au", "Au", "Au", "Au", "Au", "Au", "Au", "Au", "Au", "Au", "Au", "Au", "Au", "Au"], "cell": [[12.3729, 0.0, 0.0], [0.0, 12.3729, 0.0], [0.0, 0.0, 12.3729]], "positions": [[0.001142, 0.002503, 0.005775], [0.001142, 2.10021, 2.103482], [2.098848, 0.002503, 2.103482], [2.098848, 2.10021, 0.005775], [0.001142, 0.002503, 4.14094], [0.001142, 2.068311, 6.192225], [2.06695, 0.002503, 6.192225], [2.069029, 2.070391, 4.140451], [0.001142, 0.002503, 8.24351], [0.001142, 2.10021, 10.280968], [2.098848, 0.002503, 10.280968], [2.069029, 2.070391, 8.244], [0.001142, 4.137668, 0.005775], [0.001142, 6.188953, 2.071583], [2.069029, 4.137178, 2.073663], [2.06695, 6.188953, 0.005775], [0.001142, 4.140537, 4.143809], [0.001142, 6.188953, 6.192225], [2.068415, 4.130337, 6.192225], [2.068415, 6.188953, 4.133609], [0.001142, 4.140537, 8.240641], [0.001142, 6.188953, 10.312867], [2.069029, 4.137178, 10.310787], [2.068415, 6.188953, 8.250841], [0.001142, 8.240238, 0.005775], [0.001142, 10.277696, 2.103482], [2.069029, 8.240728, 2.073663], [2.098848, 10.277696, 0.005775], [0.001142, 8.237369, 4.143809], [0.001142, 10.309595, 6.192225], [2.068415, 8.247569, 6.192225], [2.069029, 10.307515, 4.140451], [0.001142, 8.237369, 8.240641], [0.001142, 10.277696, 10.280968], [2.069029, 8.240728, 10.310787], [2.069029, 10.307515, 8.244], [4.136306, 0.002503, 0.005775], [4.135817, 2.070391, 2.073663], [6.187592, 0.002503, 2.071583], [6.187592, 2.068311, 0.005775], [4.139175, 0.002503, 4.143809], [4.128975, 2.069776, 6.192225], [6.187592, 0.002503, 6.192225], [6.187592, 2.069776, 4.133609], [4.139175, 0.002503, 8.240641], [4.135817, 2.070391, 10.310787], [6.187592, 0.002503, 10.312867], [6.187592, 2.069776, 8.250841], [4.139175, 4.140537, 0.005775], [4.128975, 6.188953, 2.073048], [6.187592, 4.130337, 2.073048], [6.187592, 6.188953, 0.005775], [4.127601, 4.128962, 4.132235], [4.128878, 6.188953, 6.192225], [6.187592, 4.130239, 6.192225], [6.187592, 6.188953, 4.133511], [4.127601, 4.128962, 8.252216], [4.128975, 6.188953, 10.311402], [6.187592, 4.130337, 10.311402], [6.187592, 6.188953, 8.250939], [4.139175, 8.237369, 0.005775], [4.135817, 10.307515, 2.073663], [6.187592, 8.247569, 2.073048], [6.187592, 10.309595, 0.005775], [4.127601, 8.248944, 4.132235], [4.128975, 10.30813, 6.192225], [6.187592, 8.247667, 6.192225], [6.187592, 10.30813, 4.133609], [4.127601, 8.248944, 8.252216], [4.135817, 10.307515, 10.310787], [6.187592, 8.247569, 10.311402], [6.187592, 10.30813, 8.250841], [8.238877, 0.002503, 0.005775], [8.239366, 2.070391, 2.073663], [10.276335, 0.002503, 2.103482], [10.276335, 2.10021, 0.005775], [8.236008, 0.002503, 4.143809], [8.246208, 2.069776, 6.192225], [10.308233, 0.002503, 6.192225], [10.306154, 2.070391, 4.140451], [8.236008, 0.002503, 8.240641], [8.239366, 2.070391, 10.310787], [10.276335, 0.002503, 10.280968], [10.306154, 2.070391, 8.244], [8.236008, 4.140537, 0.005775], [8.246208, 6.188953, 2.073048], [10.306154, 4.137178, 2.073663], [10.308233, 6.188953, 0.005775], [8.247582, 4.128962, 4.132235], [8.246306, 6.188953, 6.192225], [10.306769, 4.130337, 6.192225], [10.306769, 6.188953, 4.133609], [8.247582, 4.128962, 8.252216], [8.246208, 6.188953, 10.311402], [10.306154, 4.137178, 10.310787], [10.306769, 6.188953, 8.250841], [8.236008, 8.237369, 0.005775], [8.239366, 10.307515, 2.073663], [10.306154, 8.240728, 2.073663], [10.276335, 10.277696, 0.005775], [8.247582, 8.248944, 4.132235], [8.246208, 10.30813, 6.192225], [10.306769, 8.247569, 6.192225], [10.306154, 10.307515, 4.140451], [8.247582, 8.248944, 8.252216], [8.239366, 10.307515, 10.310787], [10.306154, 8.240728, 10.310787], [10.306154, 10.307515, 8.244]]}, "relaxed_by_dft_angstrom": {"symbols": ["Sb", "Au", "Au", "Au", "Au", "Au", "Au", "Au", "Au", "Au", "Au", "Au", "Au", "Au", "Au", "Au", "Au", "Au", "Au", "Au", "Au", "Au", "Au", "Au", "Au", "Au", "Au", "Au", "Au", "Au", "Au", "Au", "Au", "Au", "Au", "Au", "Au", "Au", "Au", "Au", "Au", "Au", "Au", "Au", "Au", "Au", "Au", "Au", "Au", "Au", "Au", "Au", "Au", "Au", "Au", "Au", "Au", "Au", "Au", "Au", "Au", "Au", "Au", "Au", "Au", "Au", "Au", "Au", "Au", "Au", "Au", "Au", "Au", "Au", "Au", "Au", "Au", "Au", "Au", "Au", "Au", "Au", "Au", "Au", "Au", "Au", "Au", "Au", "Au", "Au", "Au", "Au", "Au", "Au", "Au", "Au", "Au", "Au", "Au", "Au", "Au", "Au", "Au", "Au", "Au", "Au", "Au", "Au"], "cell": [[12.3729, 0.0, 0.0], [0.0, 12.3729, 0.0], [0.0, 0.0, 12.3729]], "positions": [[0.001142, 0.002503, 0.005775], [0.001142, 2.10021, 2.103482], [2.098849, 0.002503, 2.103482], [2.098849, 2.10021, 0.005775], [0.001142, 0.002503, 4.14094], [0.001142, 2.068311, 6.192225], [2.06695, 0.002503, 6.192225], [2.06903, 2.070391, 4.14045], [0.001142, 0.002503, 8.24351], [0.001142, 2.10021, 10.280968], [2.098849, 0.002503, 10.280968], [2.06903, 2.070391, 8.244], [0.001142, 4.137668, 0.005775], [0.001142, 6.188953, 2.071583], [2.06903, 4.137178, 2.073663], [2.06695, 6.188953, 0.005775], [0.001142, 4.140537, 4.143809], [0.001142, 6.188953, 6.192225], [2.068415, 4.130337, 6.192225], [2.068415, 6.188953, 4.133609], [0.001142, 4.140537, 8.240641], [0.001142, 6.188953, 10.312867], [2.06903, 4.137178, 10.310787], [2.068415, 6.188953, 8.250841], [0.001142, 8.240238, 0.005775], [0.001142, 10.277696, 2.103482], [2.06903, 8.240728, 2.073663], [2.098849, 10.277696, 0.005775], [0.001142, 8.237369, 4.143809], [0.001142, 10.309595, 6.192225], [2.068415, 8.247569, 6.192225], [2.06903, 10.307515, 4.14045], [0.001142, 8.237369, 8.240641], [0.001142, 10.277696, 10.280968], [2.06903, 8.240728, 10.310787], [2.06903, 10.307515, 8.244], [4.136307, 0.002503, 0.005775], [4.135817, 2.070391, 2.073663], [6.187592, 0.002503, 2.071583], [6.187592, 2.068311, 0.005775], [4.139176, 0.002503, 4.143809], [4.128976, 2.069776, 6.192225], [6.187592, 0.002503, 6.192225], [6.187592, 2.069776, 4.133609], [4.139176, 0.002503, 8.240641], [4.135817, 2.070391, 10.310787], [6.187592, 0.002503, 10.312867], [6.187592, 2.069776, 8.250841], [4.139176, 4.140537, 0.005775], [4.128976, 6.188953, 2.073048], [6.187592, 4.130337, 2.073048], [6.187592, 6.188953, 0.005775], [4.127601, 4.128962, 4.132234], [4.128878, 6.188953, 6.192225], [6.187592, 4.130239, 6.192225], [6.187592, 6.188953, 4.133511], [4.127601, 4.128962, 8.252216], [4.128976, 6.188953, 10.311402], [6.187592, 4.130337, 10.311402], [6.187592, 6.188953, 8.250939], [4.139176, 8.237369, 0.005775], [4.135817, 10.307515, 2.073663], [6.187592, 8.247569, 2.073048], [6.187592, 10.309595, 0.005775], [4.127601, 8.248944, 4.132234], [4.128976, 10.30813, 6.192225], [6.187592, 8.247667, 6.192225], [6.187592, 10.30813, 4.133609], [4.127601, 8.248944, 8.252216], [4.135817, 10.307515, 10.310787], [6.187592, 8.247569, 10.311402], [6.187592, 10.30813, 8.250841], [8.238877, 0.002503, 0.005775], [8.239366, 2.070391, 2.073663], [10.276335, 0.002503, 2.103482], [10.276335, 2.10021, 0.005775], [8.236008, 0.002503, 4.143809], [8.246208, 2.069776, 6.192225], [10.308234, 0.002503, 6.192225], [10.306154, 2.070391, 4.14045], [8.236008, 0.002503, 8.240641], [8.239366, 2.070391, 10.310787], [10.276335, 0.002503, 10.280968], [10.306154, 2.070391, 8.244], [8.236008, 4.140537, 0.005775], [8.246208, 6.188953, 2.073048], [10.306154, 4.137178, 2.073663], [10.308234, 6.188953, 0.005775], [8.247582, 4.128962, 4.132234], [8.246306, 6.188953, 6.192225], [10.306769, 4.130337, 6.192225], [10.306769, 6.188953, 4.133609], [8.247582, 4.128962, 8.252216], [8.246208, 6.188953, 10.311402], [10.306154, 4.137178, 10.310787], [10.306769, 6.188953, 8.250841], [8.236008, 8.237369, 0.005775], [8.239366, 10.307515, 2.073663], [10.306154, 8.240728, 2.073663], [10.276335, 10.277696, 0.005775], [8.247582, 8.248944, 4.132234], [8.246208, 10.30813, 6.192225], [10.306769, 8.247569, 6.192225], [10.306154, 10.307515, 4.14045], [8.247582, 8.248944, 8.252216], [8.239366, 10.307515, 10.310787], [10.306154, 8.240728, 10.310787], [10.306154, 10.307515, 8.244]]}}, {"cell": "clean Σ9(221) tilt boundary", "k_mesh": [4, 4, 2], "energy_eV": -1263693.6479817806, "stress_GPa": [[1.8215, -0.0, -0.0], [-0.0, 0.8446, -0.0224], [-0.0, -0.0224, 0.1522]], "total_site_moment_bohr_magnetons": 0.0, "start_made_by": "relaxation in the learned potential PET-OMat", "start_angstrom": {"symbols": ["Au", "Au", "Au", "Au", "Au", "Au", "Au", "Au", "Au", "Au", "Au", "Au", "Au", "Au", "Au", "Au", "Au", "Au", "Au", "Au", "Au", "Au", "Au", "Au", "Au", "Au", "Au", "Au", "Au", "Au", "Au", "Au", "Au", "Au", "Au", "Au", "Au", "Au", "Au", "Au", "Au", "Au", "Au", "Au", "Au", "Au", "Au", "Au", "Au", "Au", "Au", "Au", "Au", "Au", "Au", "Au", "Au", "Au", "Au", "Au", "Au", "Au", "Au", "Au", "Au", "Au", "Au", "Au", "Au", "Au", "Au", "Au", "Au", "Au", "Au", "Au", "Au", "Au", "Au", "Au", "Au", "Au", "Au", "Au", "Au", "Au", "Au", "Au", "Au", "Au", "Au", "Au", "Au", "Au", "Au", "Au"], "cell": [[8.748961, -0.0, -0.0], [-0.0, 8.748961, -0.0], [-0.0, 0.874896, 22.723757]], "positions": [[0.733412, 8.960013, 17.651786], [2.191572, 2.654693, 18.190773], [0.733412, 5.008933, 18.8799], [2.191572, 7.443583, 19.701152], [0.733412, 1.157521, 20.371398], [2.191572, 3.588873, 20.951993], [0.733412, 5.997183, 21.730097], [2.191572, 8.419217, 22.417087], [0.733412, 1.274692, 0.333305], [2.191572, 3.696726, 1.020296], [0.733412, 6.105035, 1.798399], [2.191572, 8.536388, 2.378995], [0.733412, 2.250326, 3.049241], [2.191572, 4.684976, 3.870492], [0.733412, 7.039216, 4.559619], [2.191572, 0.733896, 5.098607], [2.191572, 6.579051, 16.989356], [0.733412, 2.227644, 15.759791], [2.191572, 4.598527, 15.063931], [0.733412, 7.06246, 14.569688], [2.191572, 0.665099, 13.858661], [0.733412, 3.07793, 13.030464], [2.191572, 5.591557, 12.386317], [0.733412, 8.031318, 11.790418], [2.191572, 1.662591, 10.959975], [0.733412, 4.102352, 10.364076], [2.191572, 6.615979, 9.719929], [0.733412, 9.02881, 8.891731], [2.191572, 2.631449, 8.180705], [0.733412, 5.095382, 7.686462], [2.191572, 7.466265, 6.990602], [0.733412, 3.114858, 5.761037], [3.649732, 8.960013, 17.651786], [5.107893, 2.654693, 18.190773], [3.649732, 5.008933, 18.8799], [5.107893, 7.443583, 19.701152], [3.649732, 1.157521, 20.371398], [5.107893, 3.588873, 20.951993], [3.649732, 5.997183, 21.730097], [5.107893, 8.419217, 22.417087], [3.649732, 1.274692, 0.333305], [5.107893, 3.696726, 1.020296], [3.649732, 6.105035, 1.798399], [5.107893, 8.536388, 2.378995], [3.649732, 2.250326, 3.049241], [5.107893, 4.684976, 3.870492], [3.649732, 7.039216, 4.559619], [5.107893, 0.733896, 5.098607], [5.107893, 6.579051, 16.989356], [3.649732, 2.227644, 15.759791], [5.107893, 4.598527, 15.063931], [3.649732, 7.06246, 14.569688], [5.107893, 0.665099, 13.858661], [3.649732, 3.07793, 13.030464], [5.107893, 5.591557, 12.386317], [3.649732, 8.031318, 11.790418], [5.107893, 1.662591, 10.959975], [3.649732, 4.102352, 10.364076], [5.107893, 6.615979, 9.719929], [3.649732, 9.02881, 8.891731], [5.107893, 2.631449, 8.180705], [3.649732, 5.095382, 7.686462], [5.107893, 7.466265, 6.990602], [3.649732, 3.114858, 5.761037], [6.566053, 8.960013, 17.651786], [8.024213, 2.654693, 18.190773], [6.566053, 5.008933, 18.8799], [8.024213, 7.443583, 19.701152], [6.566053, 1.157521, 20.371398], [8.024213, 3.588873, 20.951993], [6.566053, 5.997183, 21.730097], [8.024213, 8.419217, 22.417087], [6.566053, 1.274692, 0.333305], [8.024213, 3.696726, 1.020296], [6.566053, 6.105035, 1.798399], [8.024213, 8.536388, 2.378995], [6.566053, 2.250326, 3.049241], [8.024213, 4.684976, 3.870492], [6.566053, 7.039216, 4.559619], [8.024213, 0.733896, 5.098607], [8.024213, 6.579051, 16.989356], [6.566053, 2.227644, 15.759791], [8.024213, 4.598527, 15.063931], [6.566053, 7.06246, 14.569688], [8.024213, 0.665099, 13.858661], [6.566053, 3.07793, 13.030464], [8.024213, 5.591557, 12.386317], [6.566053, 8.031318, 11.790418], [8.024213, 1.662591, 10.959975], [6.566053, 4.102352, 10.364076], [8.024213, 6.615979, 9.719929], [6.566053, 9.02881, 8.891731], [8.024213, 2.631449, 8.180705], [6.566053, 5.095382, 7.686462], [8.024213, 7.466265, 6.990602], [6.566053, 3.114858, 5.761037]]}, "relaxed_by_dft_angstrom": {"symbols": ["Au", "Au", "Au", "Au", "Au", "Au", "Au", "Au", "Au", "Au", "Au", "Au", "Au", "Au", "Au", "Au", "Au", "Au", "Au", "Au", "Au", "Au", "Au", "Au", "Au", "Au", "Au", "Au", "Au", "Au", "Au", "Au", "Au", "Au", "Au", "Au", "Au", "Au", "Au", "Au", "Au", "Au", "Au", "Au", "Au", "Au", "Au", "Au", "Au", "Au", "Au", "Au", "Au", "Au", "Au", "Au", "Au", "Au", "Au", "Au", "Au", "Au", "Au", "Au", "Au", "Au", "Au", "Au", "Au", "Au", "Au", "Au", "Au", "Au", "Au", "Au", "Au", "Au", "Au", "Au", "Au", "Au", "Au", "Au", "Au", "Au", "Au", "Au", "Au", "Au", "Au", "Au", "Au", "Au", "Au", "Au"], "cell": [[8.748961, 0.0, 0.0], [0.0, 8.748961, 0.0], [0.0, 0.874896, 22.723757]], "positions": [[0.733412, 8.955521, 17.629233], [2.191572, 2.656861, 18.177018], [0.733412, 5.007063, 18.882518], [2.191572, 7.455437, 19.694462], [0.733412, 1.166417, 20.348328], [2.191572, 3.591299, 20.96301], [0.733412, 6.002419, 21.722182], [2.191572, 8.431066, 22.413244], [0.733412, 1.262843, 0.337149], [2.191572, 3.69149, 1.02821], [0.733412, 6.10261, 1.787383], [2.191572, 8.527492, 2.402065], [0.733412, 2.238472, 3.055931], [2.191572, 4.686846, 3.867875], [0.733412, 7.037048, 4.573375], [2.191572, 0.738388, 5.12116], [2.191572, 6.568374, 16.993431], [0.733412, 2.22723, 15.748321], [2.191572, 4.59751, 15.075037], [0.733412, 7.068918, 14.577137], [2.191572, 0.666951, 13.856788], [0.733412, 3.088457, 13.025806], [2.191572, 5.590352, 12.39871], [0.733412, 8.030089, 11.785881], [2.191572, 1.66382, 10.964511], [0.733412, 4.103557, 10.351683], [2.191572, 6.605452, 9.724587], [0.733412, 9.026958, 8.893605], [2.191572, 2.624991, 8.173255], [0.733412, 5.096399, 7.675355], [2.191572, 7.466679, 7.002071], [0.733412, 3.125535, 5.756962], [3.649732, 8.955521, 17.629233], [5.107893, 2.656861, 18.177018], [3.649732, 5.007063, 18.882518], [5.107893, 7.455437, 19.694462], [3.649732, 1.166417, 20.348328], [5.107893, 3.591299, 20.96301], [3.649732, 6.002419, 21.722182], [5.107893, 8.431066, 22.413244], [3.649732, 1.262843, 0.337149], [5.107893, 3.69149, 1.02821], [3.649732, 6.10261, 1.787383], [5.107893, 8.527492, 2.402065], [3.649732, 2.238472, 3.055931], [5.107893, 4.686846, 3.867875], [3.649732, 7.037048, 4.573375], [5.107893, 0.738388, 5.12116], [5.107893, 6.568374, 16.993431], [3.649732, 2.22723, 15.748321], [5.107893, 4.59751, 15.075037], [3.649732, 7.068918, 14.577137], [5.107893, 0.666951, 13.856788], [3.649732, 3.088457, 13.025806], [5.107893, 5.590352, 12.39871], [3.649732, 8.030089, 11.785881], [5.107893, 1.66382, 10.964511], [3.649732, 4.103557, 10.351683], [5.107893, 6.605452, 9.724587], [3.649732, 9.026958, 8.893605], [5.107893, 2.624991, 8.173255], [3.649732, 5.096399, 7.675355], [5.107893, 7.466679, 7.002071], [3.649732, 3.125535, 5.756962], [6.566053, 8.955521, 17.629233], [8.024213, 2.656861, 18.177018], [6.566053, 5.007063, 18.882518], [8.024213, 7.455437, 19.694462], [6.566053, 1.166417, 20.348328], [8.024213, 3.591299, 20.96301], [6.566053, 6.002419, 21.722182], [8.024213, 8.431066, 22.413244], [6.566053, 1.262843, 0.337149], [8.024213, 3.69149, 1.02821], [6.566053, 6.10261, 1.787383], [8.024213, 8.527492, 2.402065], [6.566053, 2.238472, 3.055931], [8.024213, 4.686846, 3.867875], [6.566053, 7.037048, 4.573375], [8.024213, 0.738388, 5.12116], [8.024213, 6.568374, 16.993431], [6.566053, 2.22723, 15.748321], [8.024213, 4.59751, 15.075037], [6.566053, 7.068918, 14.577137], [8.024213, 0.666951, 13.856788], [6.566053, 3.088457, 13.025806], [8.024213, 5.590352, 12.39871], [6.566053, 8.030089, 11.785881], [8.024213, 1.66382, 10.964511], [6.566053, 4.103557, 10.351683], [8.024213, 6.605452, 9.724587], [6.566053, 9.026958, 8.893605], [8.024213, 2.624991, 8.173255], [6.566053, 5.096399, 7.675355], [8.024213, 7.466679, 7.002071], [6.566053, 3.125535, 5.756962]]}}, {"cell": "Σ9(221) tilt boundary with one Sb", "site": "in place of one Au, 0.1 Å from site 3, with like sites only 2.92 Å apart, 10 neighbours at 2.75–3.02 Å and the next at 3.65", "energy_from_the_grain_eV": -0.333, "k_mesh": [4, 4, 2], "energy_eV": -1257029.0010488413, "stress_GPa": [[1.233, -0.0, -0.0], [-0.0, 0.3371, 0.0153], [-0.0, 0.0153, -0.2752]], "total_site_moment_bohr_magnetons": 0.0, "start_made_by": "relaxation in the learned potential PET-OMat", "start_angstrom": {"symbols": ["Au", "Au", "Au", "Au", "Au", "Au", "Au", "Au", "Au", "Au", "Au", "Au", "Au", "Au", "Au", "Au", "Au", "Au", "Au", "Au", "Au", "Au", "Au", "Au", "Au", "Au", "Au", "Au", "Au", "Au", "Au", "Au", "Au", "Au", "Au", "Au", "Au", "Au", "Au", "Au", "Au", "Au", "Au", "Au", "Au", "Au", "Au", "Au", "Au", "Au", "Au", "Au", "Au", "Au", "Au", "Au", "Au", "Au", "Au", "Au", "Au", "Au", "Au", "Au", "Au", "Au", "Au", "Au", "Au", "Au", "Au", "Au", "Au", "Au", "Au", "Au", "Au", "Au", "Au", "Au", "Au", "Au", "Sb", "Au", "Au", "Au", "Au", "Au", "Au", "Au", "Au", "Au", "Au", "Au", "Au", "Au"], "cell": [[8.748961, 0.0, 0.0], [0.0, 8.748961, 0.0], [0.0, 0.874896, 22.723757]], "positions": [[0.73866, 8.931394, 17.64825], [2.19345, 2.642616, 18.195856], [0.734892, 4.987942, 18.903798], [2.195258, 7.442727, 19.711148], [0.736677, 1.153744, 20.365009], [2.193781, 3.580823, 20.976009], [0.734748, 5.993585, 21.735604], [2.192816, 8.424062, 22.425645], [0.735275, 1.256155, 0.350666], [2.192649, 3.687187, 1.035942], [0.734851, 6.102859, 1.791939], [2.193133, 8.529697, 2.413298], [0.734858, 2.240286, 3.062836], [2.192572, 4.695658, 3.867414], [0.734074, 7.046323, 4.571824], [2.193033, 0.748673, 5.131138], [2.203308, 6.560415, 17.011684], [0.760619, 2.180456, 15.762547], [2.2155, 4.604152, 15.082509], [0.763602, 7.177491, 14.620875], [2.211001, 0.705025, 13.81642], [0.761825, 3.086404, 12.99285], [2.19122, 5.623204, 12.413786], [0.731362, 8.044842, 11.776912], [2.195853, 1.677195, 10.926284], [0.732952, 4.133777, 10.347056], [2.189334, 6.61637, 9.72478], [0.731524, 9.030992, 8.87329], [2.193004, 2.632135, 8.163002], [0.733309, 5.102398, 7.672983], [2.191189, 7.462461, 6.99656], [0.734299, 3.138465, 5.753181], [3.650676, 8.951684, 17.641679], [5.107903, 2.642616, 18.195856], [3.650676, 4.993057, 18.890982], [5.106095, 7.442727, 19.711148], [3.650676, 1.1546, 20.364202], [5.107572, 3.580823, 20.976009], [3.650676, 5.992172, 21.732854], [5.108537, 8.424062, 22.425645], [3.650676, 1.257781, 0.348935], [5.108704, 3.687187, 1.035942], [3.650676, 6.103396, 1.790629], [5.10822, 8.529697, 2.413298], [3.650676, 2.241913, 3.06263], [5.108781, 4.695658, 3.867414], [3.650676, 7.047406, 4.572006], [5.10832, 0.748673, 5.131138], [5.098045, 6.560415, 17.011684], [3.650676, 2.219165, 15.758738], [5.085853, 4.604152, 15.082509], [3.650676, 7.100528, 14.588924], [5.090352, 0.705025, 13.81642], [3.650676, 3.115374, 13.007742], [5.110133, 5.623204, 12.413786], [3.650676, 8.045333, 11.768667], [5.1055, 1.677195, 10.926284], [3.650676, 4.130894, 10.354388], [5.112019, 6.61637, 9.72478], [3.650676, 9.029053, 8.869958], [5.108349, 2.632135, 8.163002], [3.650676, 5.102173, 7.679129], [5.110164, 7.462461, 6.99656], [3.650676, 3.141547, 5.753171], [6.562693, 8.931394, 17.64825], [8.025157, 2.618851, 18.206098], [6.566461, 4.987942, 18.903798], [8.025157, 7.446059, 19.720404], [6.564676, 1.153744, 20.365009], [8.025157, 3.578264, 20.983711], [6.566605, 5.993585, 21.735604], [8.025157, 8.426824, 22.429904], [6.566078, 1.256155, 0.350666], [8.025157, 3.686892, 1.037914], [6.566502, 6.102859, 1.791939], [8.025157, 8.529486, 2.415927], [6.566495, 2.240286, 3.062836], [8.025157, 4.694091, 3.866841], [6.567279, 7.046323, 4.571824], [8.025157, 0.747942, 5.132462], [8.025157, 6.560446, 17.028367], [6.540734, 2.180456, 15.762547], [8.025157, 4.595653, 15.105895], [6.537751, 7.177491, 14.620875], [8.025157, 0.704716, 13.82156], [6.539528, 3.086404, 12.99285], [8.025157, 5.60664, 12.463417], [6.569991, 8.044842, 11.776912], [8.025157, 1.680478, 10.937588], [6.568401, 4.133777, 10.347056], [8.025157, 6.607211, 9.744339], [6.569829, 9.030992, 8.87329], [8.025157, 2.631922, 8.165878], [6.568044, 5.102398, 7.672983], [8.025157, 7.461093, 7.000491], [6.567054, 3.138465, 5.753181]]}, "relaxed_by_dft_angstrom": {"symbols": ["Au", "Au", "Au", "Au", "Au", "Au", "Au", "Au", "Au", "Au", "Au", "Au", "Au", "Au", "Au", "Au", "Au", "Au", "Au", "Au", "Au", "Au", "Au", "Au", "Au", "Au", "Au", "Au", "Au", "Au", "Au", "Au", "Au", "Au", "Au", "Au", "Au", "Au", "Au", "Au", "Au", "Au", "Au", "Au", "Au", "Au", "Au", "Au", "Au", "Au", "Au", "Au", "Au", "Au", "Au", "Au", "Au", "Au", "Au", "Au", "Au", "Au", "Au", "Au", "Au", "Au", "Au", "Au", "Au", "Au", "Au", "Au", "Au", "Au", "Au", "Au", "Au", "Au", "Au", "Au", "Au", "Au", "Sb", "Au", "Au", "Au", "Au", "Au", "Au", "Au", "Au", "Au", "Au", "Au", "Au", "Au"], "cell": [[8.748961, 0.0, 0.0], [0.0, 8.748961, 0.0], [0.0, 0.874896, 22.723757]], "positions": [[0.745107, 8.938717, 17.6658], [2.197884, 2.638008, 18.210471], [0.731252, 4.991478, 18.890398], [2.195304, 7.432846, 19.707104], [0.737074, 1.151141, 20.375536], [2.193869, 3.583311, 20.974636], [0.736521, 5.991547, 21.738546], [2.192929, 8.419656, 22.426774], [0.7355, 1.264036, 0.346944], [2.193555, 3.692163, 1.039319], [0.734821, 6.105377, 1.797897], [2.193314, 8.532503, 2.40505], [0.734749, 2.243047, 3.061479], [2.192792, 4.692802, 3.874917], [0.733453, 7.04468, 4.571115], [2.191598, 0.741423, 5.126619], [2.202109, 6.551823, 16.997832], [0.767927, 2.178498, 15.770472], [2.218505, 4.603931, 15.055467], [0.766481, 7.173357, 14.601397], [2.209627, 0.707962, 13.814364], [0.758889, 3.096595, 13.006063], [2.194236, 5.628083, 12.396981], [0.727262, 8.045587, 11.776159], [2.19322, 1.681154, 10.930542], [0.731962, 4.128156, 10.348915], [2.189682, 6.614709, 9.717665], [0.729628, 9.02846, 8.883893], [2.192222, 2.628764, 8.163399], [0.732353, 5.099293, 7.673377], [2.19072, 7.466812, 6.997366], [0.732788, 3.129698, 5.754691], [3.650676, 8.944467, 17.646297], [5.103469, 2.638008, 18.210471], [3.650676, 4.993152, 18.891116], [5.106049, 7.432846, 19.707104], [3.650676, 1.1431, 20.373435], [5.107484, 3.583311, 20.974636], [3.650676, 5.991907, 21.737569], [5.108424, 8.419656, 22.426774], [3.650676, 1.263091, 0.3453], [5.107798, 3.692163, 1.039319], [3.650676, 6.10527, 1.800636], [5.108039, 8.532503, 2.40505], [3.650676, 2.239494, 3.061815], [5.10856, 4.692802, 3.874917], [3.650676, 7.042269, 4.57487], [5.109755, 0.741423, 5.126619], [5.099243, 6.551823, 16.997832], [3.650676, 2.221068, 15.768663], [5.082847, 4.603931, 15.055467], [3.650676, 7.109843, 14.581419], [5.091726, 0.707962, 13.814364], [3.650676, 3.11147, 13.00372], [5.107117, 5.628083, 12.396981], [3.650676, 8.050411, 11.760877], [5.108132, 1.681154, 10.930542], [3.650676, 4.130548, 10.349865], [5.111671, 6.614709, 9.717665], [3.650676, 9.029378, 8.877148], [5.109131, 2.628764, 8.163399], [3.650676, 5.098933, 7.671904], [5.110632, 7.466812, 6.997366], [3.650676, 3.124603, 5.754894], [6.556246, 8.938717, 17.6658], [8.025157, 2.621699, 18.204885], [6.570101, 4.991478, 18.890398], [8.025157, 7.439185, 19.725645], [6.564278, 1.151141, 20.375536], [8.025157, 3.583394, 20.974824], [6.564832, 5.991547, 21.738546], [8.025157, 8.422259, 22.430601], [6.565853, 1.264036, 0.346944], [8.025157, 3.692129, 1.035739], [6.566532, 6.105377, 1.797897], [8.025157, 8.535519, 2.405916], [6.566604, 2.243047, 3.061479], [8.025157, 4.692464, 3.870255], [6.567899, 7.04468, 4.571115], [8.025157, 0.740918, 5.127846], [8.025157, 6.608209, 17.017401], [6.533425, 2.178498, 15.770472], [8.025157, 4.601053, 15.135047], [6.534872, 7.173357, 14.601397], [8.025157, 0.71164, 13.829291], [6.542464, 3.096595, 13.006063], [8.025157, 5.602834, 12.468178], [6.574091, 8.045587, 11.776159], [8.025157, 1.688105, 10.9471], [6.569391, 4.128156, 10.348915], [8.025157, 6.601565, 9.746668], [6.571725, 9.02846, 8.883893], [8.025157, 2.627629, 8.165826], [6.569, 5.099293, 7.673377], [8.025157, 7.462831, 7.000494], [6.568565, 3.129698, 5.754691]]}}, {"cell": "Σ9(221) tilt boundary with one Sb", "site": "in place of one Au, 0.0 Å from site 1, with like sites only 2.92 Å apart, 10 neighbours at 2.79–2.97 Å and the next at 4.01", "energy_from_the_grain_eV": -0.26, "k_mesh": [4, 4, 2], "energy_eV": -1257028.9208956505, "stress_GPa": [[1.2419, -0.0, -0.0], [-0.0, 0.4021, -0.0046], [-0.0, -0.0046, -0.4709]], "total_site_moment_bohr_magnetons": 0.0, "start_made_by": "relaxation in the learned potential PET-OMat", "start_angstrom": {"symbols": ["Au", "Au", "Au", "Au", "Au", "Au", "Au", "Au", "Au", "Au", "Au", "Au", "Au", "Au", "Au", "Au", "Au", "Au", "Au", "Au", "Au", "Au", "Au", "Au", "Au", "Au", "Au", "Au", "Au", "Au", "Sb", "Au", "Au", "Au", "Au", "Au", "Au", "Au", "Au", "Au", "Au", "Au", "Au", "Au", "Au", "Au", "Au", "Au", "Au", "Au", "Au", "Au", "Au", "Au", "Au", "Au", "Au", "Au", "Au", "Au", "Au", "Au", "Au", "Au", "Au", "Au", "Au", "Au", "Au", "Au", "Au", "Au", "Au", "Au", "Au", "Au", "Au", "Au", "Au", "Au", "Au", "Au", "Au", "Au", "Au", "Au", "Au", "Au", "Au", "Au", "Au", "Au", "Au", "Au", "Au", "Au"], "cell": [[8.748961, 0.0, 0.0], [0.0, 8.748961, 0.0], [0.0, 0.874896, 22.723757]], "positions": [[0.733304, 8.955973, 17.637168], [2.192516, 2.662222, 18.177436], [0.733074, 5.009816, 18.883993], [2.192516, 7.458279, 19.697201], [0.733447, 1.173278, 20.344193], [2.192516, 3.595878, 20.956925], [0.733945, 6.003713, 21.716484], [2.192516, 8.436402, 22.395887], [0.732476, 1.271178, 0.32655], [2.192516, 3.688677, 1.018804], [0.732824, 6.09995, 1.75978], [2.192516, 8.536162, 2.364595], [0.730177, 2.250688, 3.04775], [2.192516, 4.6936, 3.853722], [0.710084, 7.053423, 4.505974], [2.192516, 0.750071, 5.076713], [2.192516, 6.578145, 17.006133], [0.730343, 2.220926, 15.760638], [2.192516, 4.586239, 15.124382], [0.733473, 7.065474, 14.593413], [2.192516, 0.662603, 13.880271], [0.730686, 3.085633, 13.05034], [2.192516, 5.564182, 12.465723], [0.72973, 8.029246, 11.814887], [2.192516, 1.665442, 11.006347], [0.730384, 4.091659, 10.368421], [2.192516, 6.55768, 9.829617], [0.727098, 9.040429, 8.937758], [2.192516, 2.64715, 8.196065], [0.723017, 5.104095, 7.675698], [2.192516, 7.484125, 7.026259], [0.740934, 3.130481, 5.758533], [3.651729, 8.955973, 17.637168], [5.110071, 2.659673, 18.18293], [3.651959, 5.009816, 18.883993], [5.109654, 7.458582, 19.697426], [3.651586, 1.173278, 20.344193], [5.110566, 3.596062, 20.961724], [3.651088, 6.003713, 21.716484], [5.10954, 8.438743, 22.407725], [3.652557, 1.271178, 0.32655], [5.110758, 3.697396, 1.021268], [3.652208, 6.09995, 1.75978], [5.111373, 8.545514, 2.389327], [3.654856, 2.250688, 3.04775], [5.107691, 4.690361, 3.865475], [3.674948, 7.053423, 4.505974], [5.118854, 0.759339, 5.115277], [5.111547, 6.57184, 17.001122], [3.65469, 2.220926, 15.760638], [5.108693, 4.595508, 15.092801], [3.65156, 7.065474, 14.593413], [5.11199, 0.663427, 13.874177], [3.654347, 3.085633, 13.05034], [5.107822, 5.586507, 12.413475], [3.655303, 8.029246, 11.814887], [5.113822, 1.670304, 10.983324], [3.654649, 4.091659, 10.368421], [5.110166, 6.607321, 9.740605], [3.657935, 9.040429, 8.937758], [5.107252, 2.630141, 8.17443], [3.662016, 5.104095, 7.675698], [5.141093, 7.479842, 6.993344], [3.644099, 3.130481, 5.758533], [6.566997, 8.957383, 17.635582], [8.023923, 2.659673, 18.18293], [6.566997, 5.010032, 18.885803], [8.02434, 7.458582, 19.697426], [6.566997, 1.170399, 20.348711], [8.023428, 3.596062, 20.961724], [6.566997, 6.009431, 21.721387], [8.024454, 8.438743, 22.407725], [6.566997, 1.271481, 0.334128], [8.023236, 3.697396, 1.021268], [6.566997, 6.110444, 1.781553], [8.022621, 8.545514, 2.389327], [6.566997, 2.259743, 3.053476], [8.026303, 4.690361, 3.865475], [6.566997, 7.04825, 4.552259], [8.01514, 0.759339, 5.115277], [8.022447, 6.57184, 17.001122], [6.566997, 2.226311, 15.757887], [8.025301, 4.595508, 15.092801], [6.566997, 7.061818, 14.582586], [8.022004, 0.663427, 13.874177], [6.566997, 3.091209, 13.041518], [8.026172, 5.586507, 12.413475], [6.566997, 8.031756, 11.796755], [8.020172, 1.670304, 10.983324], [6.566997, 4.1081, 10.364618], [8.023828, 6.607321, 9.740605], [6.566997, 9.038207, 8.905719], [8.026742, 2.630141, 8.17443], [6.566997, 5.099193, 7.694751], [7.992901, 7.479842, 6.993344], [6.566997, 3.148031, 5.762796]]}, "relaxed_by_dft_angstrom": {"symbols": ["Au", "Au", "Au", "Au", "Au", "Au", "Au", "Au", "Au", "Au", "Au", "Au", "Au", "Au", "Au", "Au", "Au", "Au", "Au", "Au", "Au", "Au", "Au", "Au", "Au", "Au", "Au", "Au", "Au", "Au", "Sb", "Au", "Au", "Au", "Au", "Au", "Au", "Au", "Au", "Au", "Au", "Au", "Au", "Au", "Au", "Au", "Au", "Au", "Au", "Au", "Au", "Au", "Au", "Au", "Au", "Au", "Au", "Au", "Au", "Au", "Au", "Au", "Au", "Au", "Au", "Au", "Au", "Au", "Au", "Au", "Au", "Au", "Au", "Au", "Au", "Au", "Au", "Au", "Au", "Au", "Au", "Au", "Au", "Au", "Au", "Au", "Au", "Au", "Au", "Au", "Au", "Au", "Au", "Au", "Au", "Au"], "cell": [[8.748961, 0.0, 0.0], [0.0, 8.748961, 0.0], [0.0, 0.874896, 22.723757]], "positions": [[0.734298, 8.957996, 17.638467], [2.192516, 2.662967, 18.181575], [0.732696, 5.010712, 18.884771], [2.192516, 7.453907, 19.695855], [0.733313, 1.167481, 20.348328], [2.192516, 3.595831, 20.95394], [0.7346, 6.001498, 21.720505], [2.192516, 8.432472, 22.395397], [0.733007, 1.280803, 0.320363], [2.192516, 3.697426, 1.025703], [0.735727, 6.103978, 1.7693], [2.192516, 8.547317, 2.348776], [0.729655, 2.259681, 3.049011], [2.192516, 4.702614, 3.877038], [0.699398, 7.056816, 4.495006], [2.192516, 0.754799, 5.056685], [2.192516, 6.575122, 17.005153], [0.72932, 2.226098, 15.76444], [2.192516, 4.589136, 15.109931], [0.734189, 7.064189, 14.592913], [2.192516, 0.665084, 13.885861], [0.730085, 3.087178, 13.051747], [2.192516, 5.570199, 12.447031], [0.734605, 8.031999, 11.816333], [2.192516, 1.666758, 11.000458], [0.727768, 4.092661, 10.373487], [2.192516, 6.574791, 9.808364], [0.73001, 9.027036, 8.92693], [2.192516, 2.63478, 8.198764], [0.729829, 5.104967, 7.692043], [2.192516, 7.486786, 6.978132], [0.736975, 3.123997, 5.770437], [3.650735, 8.957996, 17.638467], [5.110198, 2.660598, 18.187109], [3.652337, 5.010712, 18.884771], [5.108744, 7.456764, 19.698649], [3.651719, 1.167481, 20.348328], [5.110091, 3.596599, 20.958336], [3.650433, 6.001498, 21.720505], [5.108783, 8.432395, 22.408285], [3.652026, 1.280803, 0.320363], [5.110307, 3.700921, 1.022107], [3.649306, 6.103978, 1.7693], [5.112036, 8.552285, 2.374531], [3.655378, 2.259681, 3.049011], [5.107939, 4.682698, 3.869471], [3.685635, 7.056816, 4.495006], [5.116694, 0.751411, 5.107914], [5.110596, 6.579092, 17.00305], [3.655713, 2.226098, 15.76444], [5.110928, 4.600183, 15.092755], [3.650844, 7.064189, 14.592913], [5.110638, 0.663942, 13.875551], [3.654948, 3.087178, 13.051747], [5.106825, 5.591396, 12.411507], [3.650428, 8.031999, 11.816333], [5.109963, 1.661461, 10.985857], [3.657265, 4.092661, 10.373487], [5.11331, 6.61219, 9.738843], [3.655023, 9.027036, 8.92693], [5.10579, 2.626722, 8.189955], [3.655204, 5.104967, 7.692043], [5.147001, 7.467847, 6.986102], [3.648058, 3.123997, 5.770437], [6.566997, 8.961168, 17.636992], [8.023796, 2.660598, 18.187109], [6.566997, 5.013497, 18.887232], [8.02525, 7.456764, 19.698649], [6.566997, 1.167644, 20.354107], [8.023903, 3.596599, 20.958336], [6.566997, 6.00557, 21.724523], [8.02521, 8.432395, 22.408285], [6.566997, 1.276419, 0.328233], [8.023687, 3.700921, 1.022107], [6.566997, 6.109441, 1.785448], [8.021958, 8.552285, 2.374531], [6.566997, 2.26096, 3.053404], [8.026055, 4.682698, 3.869471], [6.566997, 7.04405, 4.539031], [8.017299, 0.751411, 5.107914], [8.023398, 6.579092, 17.00305], [6.566997, 2.231911, 15.760357], [8.023066, 4.600183, 15.092755], [6.566997, 7.06304, 14.584473], [8.023356, 0.663942, 13.875551], [6.566997, 3.090736, 13.043644], [8.027168, 5.591396, 12.411507], [6.566997, 8.028002, 11.803655], [8.024031, 1.661461, 10.985857], [6.566997, 4.104889, 10.378524], [8.020684, 6.61219, 9.738843], [6.566997, 9.034849, 8.910619], [8.028204, 2.626722, 8.189955], [6.566997, 5.082724, 7.709477], [7.986993, 7.467847, 6.986102], [6.566997, 3.129607, 5.771036]]}}, {"cell": "Σ9(221) tilt boundary with one Sb", "site": "in place of one Au, 0.1 Å from site 4, with like sites only 2.92 Å apart, 12 neighbours at 2.85–3.46 Å and the next at 3.99", "energy_from_the_grain_eV": -0.217, "k_mesh": [4, 4, 2], "energy_eV": -1257028.881714665, "stress_GPa": [[1.1734, -0.0, -0.0], [-0.0, 0.3827, 0.0621], [-0.0, 0.0621, -0.371]], "total_site_moment_bohr_magnetons": 0.0, "start_made_by": "relaxation in the learned potential PET-OMat", "start_angstrom": {"symbols": ["Au", "Au", "Au", "Au", "Au", "Au", "Au", "Au", "Au", "Au", "Au", "Au", "Au", "Au", "Au", "Au", "Au", "Au", "Au", "Au", "Au", "Au", "Au", "Au", "Au", "Au", "Au", "Au", "Sb", "Au", "Au", "Au", "Au", "Au", "Au", "Au", "Au", "Au", "Au", "Au", "Au", "Au", "Au", "Au", "Au", "Au", "Au", "Au", "Au", "Au", "Au", "Au", "Au", "Au", "Au", "Au", "Au", "Au", "Au", "Au", "Au", "Au", "Au", "Au", "Au", "Au", "Au", "Au", "Au", "Au", "Au", "Au", "Au", "Au", "Au", "Au", "Au", "Au", "Au", "Au", "Au", "Au", "Au", "Au", "Au", "Au", "Au", "Au", "Au", "Au", "Au", "Au", "Au", "Au", "Au", "Au"], "cell": [[8.748961, 0.0, 0.0], [0.0, 8.748961, 0.0], [0.0, 0.874896, 22.723757]], "positions": [[0.734024, 8.953972, 17.643478], [2.192516, 2.659336, 18.184558], [0.73422, 5.009682, 18.885903], [2.192516, 7.460882, 19.700236], [0.734832, 1.179485, 20.350065], [2.192516, 3.605247, 20.965137], [0.734406, 6.018415, 21.719708], [2.192516, 8.451392, 22.411235], [0.734737, 1.280719, 0.332647], [2.192516, 3.715192, 1.019961], [0.734203, 6.135663, 1.773861], [2.192516, 8.554658, 2.407267], [0.734179, 2.260917, 3.035685], [2.192516, 4.73171, 3.840577], [0.732331, 7.073386, 4.569629], [2.192516, 0.763864, 5.133733], [2.192516, 6.572177, 17.003552], [0.732093, 2.215686, 15.76402], [2.192516, 4.584081, 15.10964], [0.730789, 7.049385, 14.590228], [2.192516, 0.640512, 13.896246], [0.728791, 3.078384, 13.057845], [2.192516, 5.565966, 12.431028], [0.729658, 7.991775, 11.808605], [2.192516, 1.609665, 11.059617], [0.73923, 4.074096, 10.370088], [2.192516, 6.564818, 9.742713], [0.724439, 8.969546, 8.938543], [2.192516, 2.602967, 8.090429], [0.698316, 5.13036, 7.677589], [2.192516, 7.455834, 6.996402], [0.71319, 3.177395, 5.707214], [3.651009, 8.953972, 17.643478], [5.110018, 2.659832, 18.183894], [3.650812, 5.009682, 18.885903], [5.108778, 7.462354, 19.69943], [3.6502, 1.179485, 20.350065], [5.109287, 3.604177, 20.964629], [3.650626, 6.018415, 21.719708], [5.10839, 8.453372, 22.410094], [3.650295, 1.280719, 0.332647], [5.110246, 3.716317, 1.018799], [3.650829, 6.135663, 1.773861], [5.108024, 8.556841, 2.403744], [3.650854, 2.260917, 3.035685], [5.11167, 4.73204, 3.841481], [3.652701, 7.073386, 4.569629], [5.112892, 0.774948, 5.12336], [5.109953, 6.570924, 17.003006], [3.65294, 2.215686, 15.76402], [5.111354, 4.586302, 15.102645], [3.654244, 7.049385, 14.590228], [5.107942, 0.650213, 13.873782], [3.656241, 3.078384, 13.057845], [5.109962, 5.559438, 12.414966], [3.655374, 7.991775, 11.808605], [5.10731, 1.644874, 10.987096], [3.645803, 4.074096, 10.370088], [5.120271, 6.576169, 9.744263], [3.660593, 8.969546, 8.938543], [5.145939, 2.602348, 8.159605], [3.686716, 5.13036, 7.677589], [5.116918, 7.496947, 6.994655], [3.671842, 3.177395, 5.707214], [6.566997, 8.954995, 17.641304], [8.023976, 2.659832, 18.183894], [6.566997, 5.010628, 18.88618], [8.025216, 7.462354, 19.69943], [6.566997, 1.17935, 20.351205], [8.024706, 3.604177, 20.964629], [6.566997, 6.019823, 21.717778], [8.025603, 8.453372, 22.410094], [6.566997, 1.282306, 0.336839], [8.023748, 3.716317, 1.018799], [6.566997, 6.138206, 1.772163], [8.025969, 8.556841, 2.403744], [6.566997, 2.268466, 3.046364], [8.022323, 4.73204, 3.841481], [6.566997, 7.078336, 4.564331], [8.021101, 0.774948, 5.12336], [8.02404, 6.570924, 17.003006], [6.566997, 2.21453, 15.757298], [8.02264, 4.586302, 15.102645], [6.566997, 7.051478, 14.583945], [8.026051, 0.650213, 13.873782], [6.566997, 3.073715, 13.040169], [8.024032, 5.559438, 12.414966], [6.566997, 8.010284, 11.80697], [8.026683, 1.644874, 10.987096], [6.566997, 4.076618, 10.355131], [8.013722, 6.576169, 9.744263], [6.566997, 9.002883, 8.927976], [7.988054, 2.602348, 8.159605], [6.566997, 5.11379, 7.675156], [8.017075, 7.496947, 6.994655], [6.566997, 3.176054, 5.731373]]}, "relaxed_by_dft_angstrom": {"symbols": ["Au", "Au", "Au", "Au", "Au", "Au", "Au", "Au", "Au", "Au", "Au", "Au", "Au", "Au", "Au", "Au", "Au", "Au", "Au", "Au", "Au", "Au", "Au", "Au", "Au", "Au", "Au", "Au", "Sb", "Au", "Au", "Au", "Au", "Au", "Au", "Au", "Au", "Au", "Au", "Au", "Au", "Au", "Au", "Au", "Au", "Au", "Au", "Au", "Au", "Au", "Au", "Au", "Au", "Au", "Au", "Au", "Au", "Au", "Au", "Au", "Au", "Au", "Au", "Au", "Au", "Au", "Au", "Au", "Au", "Au", "Au", "Au", "Au", "Au", "Au", "Au", "Au", "Au", "Au", "Au", "Au", "Au", "Au", "Au", "Au", "Au", "Au", "Au", "Au", "Au", "Au", "Au", "Au", "Au", "Au", "Au"], "cell": [[8.748961, 0.0, 0.0], [0.0, 8.748961, 0.0], [0.0, 0.874896, 22.723757]], "positions": [[0.7343, 8.957941, 17.64875], [2.192516, 2.665496, 18.187668], [0.732654, 5.012924, 18.886368], [2.192516, 7.461248, 19.700914], [0.735186, 1.177628, 20.355992], [2.192516, 3.605471, 20.964414], [0.733935, 6.017438, 21.720299], [2.192516, 8.449178, 22.411517], [0.734563, 1.287136, 0.333018], [2.192516, 3.720754, 1.021831], [0.733292, 6.133947, 1.775268], [2.192516, 8.554566, 2.395664], [0.734391, 2.265277, 3.037192], [2.192516, 4.728327, 3.850174], [0.731946, 7.069785, 4.56547], [2.192516, 0.764099, 5.113562], [2.192516, 6.575273, 17.003592], [0.731775, 2.218272, 15.766755], [2.192516, 4.586069, 15.107088], [0.729602, 7.048387, 14.590724], [2.192516, 0.638353, 13.902981], [0.731838, 3.076727, 13.0564], [2.192516, 5.569482, 12.429839], [0.73332, 7.997962, 11.810436], [2.192516, 1.614245, 11.047975], [0.745029, 4.070389, 10.372513], [2.192516, 6.563236, 9.736505], [0.719557, 8.965456, 8.946725], [2.192516, 2.558198, 8.066955], [0.707478, 5.120342, 7.693858], [2.192516, 7.467627, 6.993809], [0.701993, 3.177854, 5.712339], [3.650732, 8.957941, 17.64875], [5.109657, 2.662198, 18.184942], [3.652378, 5.012924, 18.886368], [5.109067, 7.463031, 19.699124], [3.649846, 1.177628, 20.355992], [5.109962, 3.603975, 20.962101], [3.651097, 6.017438, 21.720299], [5.108354, 8.451846, 22.409887], [3.65047, 1.287136, 0.333018], [5.111723, 3.71702, 1.016925], [3.65174, 6.133947, 1.775268], [5.10809, 8.558063, 2.397998], [3.650641, 2.265277, 3.037192], [5.113781, 4.728054, 3.83955], [3.653087, 7.069785, 4.56547], [5.109705, 0.765674, 5.121758], [5.10896, 6.57523, 17.000673], [3.653257, 2.218272, 15.766755], [5.113071, 4.588145, 15.095996], [3.65543, 7.048387, 14.590724], [5.107281, 0.653123, 13.873842], [3.653195, 3.076727, 13.0564], [5.109269, 5.566066, 12.410883], [3.651713, 7.997962, 11.810436], [5.105394, 1.649534, 10.980648], [3.640003, 4.070389, 10.372513], [5.121463, 6.583269, 9.746665], [3.665475, 8.965456, 8.946725], [5.147479, 2.605469, 8.163806], [3.677554, 5.120342, 7.693858], [5.11685, 7.484059, 6.993988], [3.683039, 3.177854, 5.712339], [6.566997, 8.957283, 17.641813], [8.024337, 2.662198, 18.184942], [6.566997, 5.012383, 18.883746], [8.024926, 7.463031, 19.699124], [6.566997, 1.178096, 20.353594], [8.024032, 3.603975, 20.962101], [6.566997, 6.019053, 21.716854], [8.025639, 8.451846, 22.409887], [6.566997, 1.285429, 0.338178], [8.022271, 3.71702, 1.016925], [6.566997, 6.136157, 1.77004], [8.025904, 8.558063, 2.397998], [6.566997, 2.266674, 3.049664], [8.020212, 4.728054, 3.83955], [6.566997, 7.077702, 4.558055], [8.024288, 0.765674, 5.121758], [8.025033, 6.57523, 17.000673], [6.566997, 2.214201, 15.757441], [8.020923, 4.588145, 15.095996], [6.566997, 7.056492, 14.586123], [8.026713, 0.653123, 13.873842], [6.566997, 3.072854, 13.037879], [8.024724, 5.566066, 12.410883], [6.566997, 8.019087, 11.812281], [8.028599, 1.649534, 10.980648], [6.566997, 4.080379, 10.363358], [8.01253, 6.583269, 9.746665], [6.566997, 9.004692, 8.923827], [7.986514, 2.605469, 8.163806], [6.566997, 5.108288, 7.684716], [8.017144, 7.484059, 6.993988], [6.566997, 3.166848, 5.733784]]}}, {"cell": "clean Σ11(113) tilt boundary", "k_mesh": [4, 4, 2], "energy_eV": -1263695.1050534805, "stress_GPa": [[1.6013, 0.0228, -0.0602], [0.0228, 1.009, -0.0839], [-0.0602, -0.0839, 0.1366]], "total_site_moment_bohr_magnetons": 0.0, "start_made_by": "relaxation in the learned potential PET-OMat", "start_angstrom": {"symbols": ["Au", "Au", "Au", "Au", "Au", "Au", "Au", "Au", "Au", "Au", "Au", "Au", "Au", "Au", "Au", "Au", "Au", "Au", "Au", "Au", "Au", "Au", "Au", "Au", "Au", "Au", "Au", "Au", "Au", "Au", "Au", "Au", "Au", "Au", "Au", "Au", "Au", "Au", "Au", "Au", "Au", "Au", "Au", "Au", "Au", "Au", "Au", "Au", "Au", "Au", "Au", "Au", "Au", "Au", "Au", "Au", "Au", "Au", "Au", "Au", "Au", "Au", "Au", "Au", "Au", "Au", "Au", "Au", "Au", "Au", "Au", "Au", "Au", "Au", "Au", "Au", "Au", "Au", "Au", "Au", "Au", "Au", "Au", "Au", "Au", "Au", "Au", "Au", "Au", "Au", "Au", "Au", "Au", "Au", "Au", "Au"], "cell": [[8.748961, 0.0, -0.0], [0.0, 9.672341, 0.0], [-1.45816, 0.322411, 20.203903]], "positions": [[1.474496, 0.889188, 15.903014], [1.472455, 3.501271, 17.052538], [0.012107, 1.27836, 18.371809], [0.009896, 3.880504, 19.562474], [2.925532, 1.340649, 0.649553], [2.923322, 3.942793, 1.840217], [1.462973, 1.719882, 3.159488], [1.460933, 4.331966, 4.309012], [0.013176, 3.117841, 14.535569], [1.46879, 0.89803, 13.159774], [1.469209, 3.515287, 12.022887], [0.009664, 1.307419, 10.686783], [2.925765, 3.913735, 9.525243], [1.46622, 1.705866, 8.18914], [1.466639, 4.323123, 7.052253], [2.922253, 2.103312, 5.676458], [2.932656, 5.725358, 15.903014], [2.930615, 8.337442, 17.052538], [1.470267, 6.114531, 18.371809], [1.468057, 8.716675, 19.562474], [4.383692, 6.17682, 0.649553], [4.381482, 8.778964, 1.840217], [2.921134, 6.556053, 3.159488], [2.919093, 9.168136, 4.309012], [1.471336, 7.954012, 14.535569], [2.92695, 5.734201, 13.159774], [2.927369, 8.351458, 12.022887], [1.467824, 6.143589, 10.686783], [4.383925, 8.749905, 9.525243], [2.92438, 6.542037, 8.18914], [2.924799, 9.159294, 7.052253], [4.380413, 6.939483, 5.676458], [4.390816, 0.889188, 15.903014], [4.388776, 3.501271, 17.052538], [2.928428, 1.27836, 18.371809], [2.926217, 3.880504, 19.562474], [5.841853, 1.340649, 0.649553], [5.839642, 3.942793, 1.840217], [4.379294, 1.719882, 3.159488], [4.377253, 4.331966, 4.309012], [2.929496, 3.117841, 14.535569], [4.38511, 0.89803, 13.159774], [4.385529, 3.515287, 12.022887], [2.925984, 1.307419, 10.686783], [5.842086, 3.913735, 9.525243], [4.382541, 1.705866, 8.18914], [4.382959, 4.323123, 7.052253], [5.838574, 2.103312, 5.676458], [5.848977, 5.725358, 15.903014], [5.846936, 8.337442, 17.052538], [4.386588, 6.114531, 18.371809], [4.384377, 8.716675, 19.562474], [7.300013, 6.17682, 0.649553], [7.297802, 8.778964, 1.840217], [5.837454, 6.556053, 3.159488], [5.835413, 9.168136, 4.309012], [4.387656, 7.954012, 14.535569], [5.84327, 5.734201, 13.159774], [5.843689, 8.351458, 12.022887], [4.384144, 6.143589, 10.686783], [7.300246, 8.749905, 9.525243], [5.840701, 6.542037, 8.18914], [5.84112, 9.159294, 7.052253], [7.296734, 6.939483, 5.676458], [7.307137, 0.889188, 15.903014], [7.305096, 3.501271, 17.052538], [5.844748, 1.27836, 18.371809], [5.842537, 3.880504, 19.562474], [0.009212, 1.340649, 0.649553], [0.007001, 3.942793, 1.840217], [7.295614, 1.719882, 3.159488], [7.293574, 4.331966, 4.309012], [5.845817, 3.117841, 14.535569], [7.301431, 0.89803, 13.159774], [7.30185, 3.515287, 12.022887], [5.842305, 1.307419, 10.686783], [0.009445, 3.913735, 9.525243], [7.298861, 1.705866, 8.18914], [7.29928, 4.323123, 7.052253], [0.005933, 2.103312, 5.676458], [0.016336, 5.725358, 15.903014], [0.014295, 8.337442, 17.052538], [7.302908, 6.114531, 18.371809], [7.300698, 8.716675, 19.562474], [1.467372, 6.17682, 0.649553], [1.465161, 8.778964, 1.840217], [0.004813, 6.556053, 3.159488], [0.002772, 9.168136, 4.309012], [7.303977, 7.954012, 14.535569], [0.010629, 5.734201, 13.159774], [0.011048, 8.351458, 12.022887], [7.300465, 6.143589, 10.686783], [1.467605, 8.749905, 9.525243], [0.00806, 6.542037, 8.18914], [0.008479, 9.159294, 7.052253], [1.464093, 6.939483, 5.676458]]}, "relaxed_by_dft_angstrom": {"symbols": ["Au", "Au", "Au", "Au", "Au", "Au", "Au", "Au", "Au", "Au", "Au", "Au", "Au", "Au", "Au", "Au", "Au", "Au", "Au", "Au", "Au", "Au", "Au", "Au", "Au", "Au", "Au", "Au", "Au", "Au", "Au", "Au", "Au", "Au", "Au", "Au", "Au", "Au", "Au", "Au", "Au", "Au", "Au", "Au", "Au", "Au", "Au", "Au", "Au", "Au", "Au", "Au", "Au", "Au", "Au", "Au", "Au", "Au", "Au", "Au", "Au", "Au", "Au", "Au", "Au", "Au", "Au", "Au", "Au", "Au", "Au", "Au", "Au", "Au", "Au", "Au", "Au", "Au", "Au", "Au", "Au", "Au", "Au", "Au", "Au", "Au", "Au", "Au", "Au", "Au", "Au", "Au", "Au", "Au", "Au", "Au"], "cell": [[8.748961, 0.0, 0.0], [0.0, 9.672341, 0.0], [-1.45816, 0.322411, 20.203903]], "positions": [[1.462733, 0.82337, 15.901835], [1.465332, 3.448402, 17.048125], [0.008065, 1.247848, 18.374719], [0.009498, 3.867455, 19.557189], [2.92593, 1.353698, 0.654838], [2.927363, 3.973306, 1.837307], [1.470097, 1.772751, 3.163901], [1.472696, 4.397784, 4.310191], [0.010022, 3.039723, 14.536268], [1.473554, 0.843399, 13.15572], [1.470501, 3.47619, 12.028495], [0.010741, 1.298794, 10.679949], [2.924688, 3.92236, 9.532078], [1.464928, 1.744964, 8.183531], [1.461875, 4.377754, 7.056307], [2.925407, 2.181431, 5.675758], [2.920893, 5.65954, 15.901835], [2.923492, 8.284573, 17.048125], [1.466226, 6.084018, 18.374719], [1.467659, 8.703626, 19.557189], [4.384091, 6.189869, 0.654838], [4.385524, 8.809476, 1.837307], [2.928257, 6.608922, 3.163901], [2.930856, 9.233954, 4.310191], [1.468182, 7.875893, 14.536268], [2.931714, 5.67957, 13.15572], [2.928662, 8.31236, 12.028495], [1.468901, 6.134964, 10.679949], [4.382848, 8.75853, 9.532078], [2.923088, 6.581134, 8.183531], [2.920035, 9.213925, 7.056307], [4.383567, 7.017601, 5.675758], [4.379053, 0.82337, 15.901835], [4.381652, 3.448402, 17.048125], [2.924386, 1.247848, 18.374719], [2.925819, 3.867455, 19.557189], [5.842251, 1.353698, 0.654838], [5.843684, 3.973306, 1.837307], [4.386417, 1.772751, 3.163901], [4.389017, 4.397784, 4.310191], [2.926343, 3.039723, 14.536268], [4.389874, 0.843399, 13.15572], [4.386822, 3.47619, 12.028495], [2.927061, 1.298794, 10.679949], [5.841008, 3.92236, 9.532078], [4.381248, 1.744964, 8.183531], [4.378195, 4.377754, 7.056307], [5.841727, 2.181431, 5.675758], [5.837213, 5.65954, 15.901835], [5.839812, 8.284573, 17.048125], [4.382546, 6.084018, 18.374719], [4.383979, 8.703626, 19.557189], [7.300411, 6.189869, 0.654838], [7.301844, 8.809476, 1.837307], [5.844578, 6.608922, 3.163901], [5.847177, 9.233954, 4.310191], [4.384503, 7.875893, 14.536268], [5.848035, 5.67957, 13.15572], [5.844982, 8.31236, 12.028495], [4.385221, 6.134964, 10.679949], [7.299168, 8.75853, 9.532078], [5.839408, 6.581134, 8.183531], [5.836355, 9.213925, 7.056307], [7.299887, 7.017601, 5.675758], [7.295373, 0.82337, 15.901835], [7.297973, 3.448402, 17.048125], [5.840706, 1.247848, 18.374719], [5.842139, 3.867455, 19.557189], [0.00961, 1.353698, 0.654838], [0.011043, 3.973306, 1.837307], [7.302738, 1.772751, 3.163901], [7.305337, 4.397784, 4.310191], [5.842663, 3.039723, 14.536268], [7.306195, 0.843399, 13.15572], [7.303142, 3.47619, 12.028495], [5.843382, 1.298794, 10.679949], [0.008368, 3.92236, 9.532078], [7.297568, 1.744964, 8.183531], [7.294516, 4.377754, 7.056307], [0.009086, 2.181431, 5.675758], [0.004572, 5.65954, 15.901835], [0.007172, 8.284573, 17.048125], [7.298866, 6.084018, 18.374719], [7.300299, 8.703626, 19.557189], [1.46777, 6.189869, 0.654838], [1.469203, 8.809476, 1.837307], [0.011937, 6.608922, 3.163901], [0.014536, 9.233954, 4.310191], [7.300823, 7.875893, 14.536268], [0.015394, 5.67957, 13.15572], [0.012341, 8.31236, 12.028495], [7.301542, 6.134964, 10.679949], [1.466528, 8.75853, 9.532078], [0.006767, 6.581134, 8.183531], [0.003715, 9.213925, 7.056307], [1.467247, 7.017601, 5.675758]]}}, {"cell": "Σ11(113) tilt boundary with one Sb", "site": "in place of one Au, 0.1 Å from site 1, with like sites only 2.75 Å apart, 11 neighbours at 2.73–3.08 Å and the next at 3.96", "energy_from_the_grain_eV": -0.241, "k_mesh": [4, 4, 2], "energy_eV": -1257030.3631284612, "stress_GPa": [[0.9431, 0.0208, 0.0147], [0.0208, 0.4291, -0.0976], [0.0147, -0.0976, -0.3909]], "total_site_moment_bohr_magnetons": 0.0, "start_made_by": "relaxation in the learned potential PET-OMat", "start_angstrom": {"symbols": ["Au", "Au", "Au", "Au", "Au", "Au", "Au", "Au", "Au", "Au", "Au", "Au", "Au", "Au", "Au", "Au", "Au", "Au", "Au", "Au", "Au", "Au", "Au", "Au", "Au", "Au", "Au", "Au", "Au", "Au", "Au", "Au", "Au", "Au", "Au", "Au", "Au", "Au", "Au", "Au", "Au", "Au", "Au", "Au", "Au", "Au", "Sb", "Au", "Au", "Au", "Au", "Au", "Au", "Au", "Au", "Au", "Au", "Au", "Au", "Au", "Au", "Au", "Au", "Au", "Au", "Au", "Au", "Au", "Au", "Au", "Au", "Au", "Au", "Au", "Au", "Au", "Au", "Au", "Au", "Au", "Au", "Au", "Au", "Au", "Au", "Au", "Au", "Au", "Au", "Au", "Au", "Au", "Au", "Au", "Au", "Au"], "cell": [[8.748961, 0.0, 0.0], [0.0, 9.672341, 0.0], [-1.45816, 0.322411, 20.203903]], "positions": [[1.460509, 0.803181, 15.910056], [1.463084, 3.427011, 17.056988], [0.008069, 1.229909, 18.374765], [0.00959, 3.853241, 19.55954], [2.924782, 1.339296, 0.643545], [2.923362, 3.964991, 1.840683], [1.463658, 1.777336, 3.135256], [1.463124, 4.397801, 4.319031], [0.008182, 3.025268, 14.55419], [1.473282, 0.835472, 13.168187], [1.47384, 3.476597, 12.061755], [0.012933, 1.320398, 10.69913], [2.909746, 3.938209, 9.578517], [1.458201, 1.772938, 8.195807], [1.451889, 4.411212, 7.069843], [2.895504, 2.138016, 5.639557], [2.915025, 5.638047, 15.910551], [2.920952, 8.260529, 17.052487], [1.465391, 6.062588, 18.380647], [1.467395, 8.682836, 19.552303], [4.381884, 6.172343, 0.657311], [4.385304, 8.794779, 1.823383], [2.922999, 6.601325, 3.160712], [2.916552, 9.240776, 4.279107], [1.467536, 7.863442, 14.547814], [2.938104, 5.679412, 13.16802], [2.932504, 8.316631, 12.039703], [1.473366, 6.16029, 10.706453], [4.3861, 8.793278, 9.535561], [2.899692, 6.667845, 8.210937], [2.916517, 9.26649, 7.049331], [4.384487, 7.152425, 5.642087], [4.376159, 0.801558, 15.911584], [4.377488, 3.427371, 17.057013], [2.923595, 1.228236, 18.375626], [2.925584, 3.850739, 19.563176], [5.841082, 1.340516, 0.644162], [5.843646, 3.965621, 1.842392], [4.386827, 1.764105, 3.138137], [4.383197, 4.390174, 4.310143], [2.926365, 3.025587, 14.550955], [4.389958, 0.836025, 13.169948], [4.390978, 3.47712, 12.050979], [2.933326, 1.30733, 10.696017], [5.873181, 3.938205, 9.581848], [4.383628, 1.789399, 8.179672], [4.396048, 4.49809, 7.059572], [5.867181, 2.137998, 5.639161], [5.831293, 5.638115, 15.910613], [5.836615, 8.26066, 17.053164], [4.380651, 6.062434, 18.379918], [4.383008, 8.682965, 19.5528], [7.299047, 6.176071, 0.655484], [7.306026, 8.798286, 1.821628], [5.84708, 6.60183, 3.160104], [5.86413, 9.240485, 4.278379], [4.382662, 7.8623, 14.546393], [5.851904, 5.678977, 13.167828], [5.845913, 8.316247, 12.038975], [4.39203, 6.154853, 10.695365], [7.308592, 8.799442, 9.545268], [5.881629, 6.668081, 8.213864], [5.842992, 9.266019, 7.048712], [7.311036, 7.052359, 5.671202], [7.291688, 0.802824, 15.91147], [7.293551, 3.426727, 17.055645], [5.839191, 1.229674, 18.375705], [5.840911, 3.853599, 19.560316], [0.008478, 1.345516, 0.641064], [0.00935, 3.972723, 1.837476], [7.310241, 1.777583, 3.135599], [7.305041, 4.398462, 4.31965], [5.837831, 3.025157, 14.550923], [7.306391, 0.834627, 13.169099], [7.309343, 3.477099, 12.063878], [5.842915, 1.30731, 10.696243], [0.017585, 3.948259, 9.565355], [7.306862, 1.773746, 8.194087], [7.333335, 4.414192, 7.071515], [0.007955, 2.200741, 5.673991], [-0.001449, 5.638816, 15.915643], [0.004653, 8.26256, 17.051874], [7.296835, 6.063405, 18.380309], [7.300657, 8.685904, 19.550255], [1.464853, 6.175837, 0.656718], [1.464544, 8.797641, 1.822035], [0.010266, 6.610111, 3.167045], [0.016508, 9.254162, 4.299362], [7.297876, 7.862643, 14.547966], [0.021097, 5.680067, 13.175424], [0.014691, 8.318234, 12.044851], [7.314157, 6.160179, 10.706989], [1.464473, 8.799351, 9.544841], [0.017272, 6.62954, 8.204986], [0.00478, 9.24722, 7.051046], [1.457988, 7.050594, 5.671341]]}, "relaxed_by_dft_angstrom": {"symbols": ["Au", "Au", "Au", "Au", "Au", "Au", "Au", "Au", "Au", "Au", "Au", "Au", "Au", "Au", "Au", "Au", "Au", "Au", "Au", "Au", "Au", "Au", "Au", "Au", "Au", "Au", "Au", "Au", "Au", "Au", "Au", "Au", "Au", "Au", "Au", "Au", "Au", "Au", "Au", "Au", "Au", "Au", "Au", "Au", "Au", "Au", "Sb", "Au", "Au", "Au", "Au", "Au", "Au", "Au", "Au", "Au", "Au", "Au", "Au", "Au", "Au", "Au", "Au", "Au", "Au", "Au", "Au", "Au", "Au", "Au", "Au", "Au", "Au", "Au", "Au", "Au", "Au", "Au", "Au", "Au", "Au", "Au", "Au", "Au", "Au", "Au", "Au", "Au", "Au", "Au", "Au", "Au", "Au", "Au", "Au", "Au"], "cell": [[8.748961, 0.0, 0.0], [0.0, 9.672341, 0.0], [-1.45816, 0.322411, 20.203903]], "positions": [[1.463437, 0.802303, 15.910721], [1.465425, 3.42546, 17.057377], [0.005781, 1.227262, 18.377053], [0.006969, 3.854564, 19.560176], [2.923916, 1.340388, 0.645773], [2.918525, 3.965883, 1.836935], [1.464553, 1.783113, 3.144198], [1.468091, 4.404558, 4.325698], [0.00908, 3.030919, 14.552293], [1.473483, 0.845707, 13.167713], [1.471074, 3.484913, 12.054148], [0.012496, 1.331101, 10.698607], [2.913135, 3.939735, 9.561951], [1.465049, 1.773079, 8.196983], [1.447198, 4.41002, 7.078604], [2.893413, 2.129291, 5.650335], [2.921606, 5.635709, 15.91202], [2.922957, 8.259638, 17.052453], [1.464553, 6.06459, 18.376146], [1.464515, 8.685482, 19.557562], [4.38203, 6.17701, 0.654679], [4.383811, 8.79725, 1.8323], [2.920662, 6.609091, 3.156446], [2.910092, 9.241735, 4.292295], [1.46965, 7.865503, 14.539944], [2.932967, 5.681346, 13.166469], [2.930926, 8.323049, 12.041686], [1.473375, 6.163726, 10.700222], [4.388288, 8.784436, 9.543939], [2.908651, 6.641736, 8.204563], [2.919976, 9.250111, 7.063326], [4.386322, 7.135804, 5.641885], [4.379446, 0.799334, 15.91107], [4.379445, 3.423358, 17.061104], [2.922393, 1.225522, 18.377187], [2.921422, 3.853223, 19.564427], [5.840116, 1.34012, 0.646843], [5.847506, 3.964923, 1.835539], [4.38373, 1.760691, 3.145688], [4.382767, 4.393014, 4.279963], [2.928901, 3.029882, 14.546377], [4.39014, 0.843586, 13.168275], [4.389495, 3.482266, 12.038256], [2.930424, 1.314044, 10.69799], [5.865091, 3.94133, 9.561766], [4.387063, 1.779441, 8.189208], [4.390045, 4.451512, 7.012793], [5.879694, 2.130369, 5.649193], [5.837698, 5.633158, 15.912618], [5.837852, 8.258214, 17.053126], [4.379882, 6.06409, 18.378301], [4.380646, 8.685414, 19.559466], [7.298834, 6.179166, 0.653643], [7.304108, 8.801612, 1.829547], [5.848466, 6.60844, 3.159265], [5.862872, 9.243094, 4.292051], [4.386311, 7.860801, 14.543506], [5.849159, 5.680984, 13.16822], [5.847514, 8.324539, 12.042216], [4.390104, 6.155804, 10.700942], [7.307671, 8.800155, 9.546333], [5.868541, 6.64281, 8.201986], [5.848322, 9.251262, 7.062599], [7.3144, 7.047618, 5.675465], [7.294184, 0.798939, 15.91152], [7.296771, 3.423198, 17.058135], [5.839035, 1.226624, 18.378626], [5.840257, 3.85447, 19.560463], [0.008009, 1.347585, 0.649235], [0.009713, 3.976988, 1.841665], [7.306573, 1.783265, 3.143762], [7.302002, 4.404215, 4.324456], [5.839255, 3.028868, 14.549003], [7.307613, 0.846323, 13.168985], [7.304484, 3.485598, 12.055433], [5.844841, 1.313453, 10.698332], [0.014454, 3.95526, 9.564887], [7.306593, 1.773752, 8.198094], [7.333499, 4.408425, 7.076673], [0.011857, 2.19346, 5.679291], [0.003032, 5.635622, 15.908329], [0.007563, 8.258865, 17.048288], [7.297025, 6.064983, 18.37848], [7.298146, 8.687726, 19.555556], [1.465606, 6.179573, 0.652094], [1.463344, 8.802583, 1.82885], [0.009964, 6.611404, 3.166744], [0.012782, 9.255, 4.301973], [7.301317, 7.864565, 14.542697], [0.01681, 5.686501, 13.163449], [0.01385, 8.327619, 12.038459], [7.303537, 6.163594, 10.700936], [1.467435, 8.80116, 9.546864], [0.014406, 6.636517, 8.205199], [0.009158, 9.24701, 7.055763], [1.461098, 7.048182, 5.674331]]}}, {"cell": "Σ11(113) tilt boundary with one Sb", "site": "in place of one Au, 0.1 Å from site 3, with like sites only 2.92 Å apart, 12 neighbours at 2.93–3.08 Å and the next at 4.09", "energy_from_the_grain_eV": -0.221, "k_mesh": [4, 4, 2], "energy_eV": -1257030.3391543764, "stress_GPa": [[0.8887, 0.0163, 0.0257], [0.0163, 0.5371, -0.0545], [0.0257, -0.0545, -0.4871]], "total_site_moment_bohr_magnetons": 0.0, "start_made_by": "relaxation in the learned potential PET-OMat", "start_angstrom": {"symbols": ["Au", "Au", "Au", "Au", "Au", "Au", "Au", "Au", "Au", "Au", "Au", "Au", "Au", "Au", "Au", "Au", "Au", "Au", "Au", "Au", "Au", "Au", "Au", "Au", "Au", "Au", "Au", "Au", "Au", "Au", "Au", "Sb", "Au", "Au", "Au", "Au", "Au", "Au", "Au", "Au", "Au", "Au", "Au", "Au", "Au", "Au", "Au", "Au", "Au", "Au", "Au", "Au", "Au", "Au", "Au", "Au", "Au", "Au", "Au", "Au", "Au", "Au", "Au", "Au", "Au", "Au", "Au", "Au", "Au", "Au", "Au", "Au", "Au", "Au", "Au", "Au", "Au", "Au", "Au", "Au", "Au", "Au", "Au", "Au", "Au", "Au", "Au", "Au", "Au", "Au", "Au", "Au", "Au", "Au", "Au", "Au"], "cell": [[8.748961, 0.0, 0.0], [0.0, 9.672341, 0.0], [-1.45816, 0.322411, 20.203903]], "positions": [[1.460121, 0.797471, 15.905305], [1.462392, 3.421764, 17.050173], [0.007699, 1.23307, 18.37369], [0.008905, 3.856639, 19.551198], [2.923066, 1.350481, 0.651053], [2.922806, 3.976434, 1.824444], [1.465482, 1.818048, 3.159164], [1.466156, 4.438587, 4.309756], [0.007917, 3.014898, 14.546064], [1.474996, 0.827145, 13.163034], [1.475531, 3.462588, 12.044885], [0.016137, 1.308576, 10.692175], [2.927518, 3.923319, 9.55383], [1.467833, 1.791193, 8.198925], [1.461965, 4.418031, 7.063811], [2.923806, 2.218214, 5.681531], [2.913972, 5.634287, 15.908898], [2.920732, 8.262132, 17.051445], [1.465397, 6.067576, 18.370479], [1.468132, 8.69731, 19.556329], [4.382294, 6.182493, 0.627422], [4.383038, 8.817427, 1.839065], [2.903554, 6.62725, 3.095439], [2.90239, 9.286501, 4.30359], [1.46698, 7.855711, 14.545569], [2.937794, 5.660811, 13.171253], [2.932596, 8.299747, 12.04072], [1.467263, 6.135304, 10.716064], [4.387813, 8.757542, 9.541351], [2.906926, 6.595189, 8.253948], [2.900741, 9.26528, 7.077349], [4.383686, 7.026489, 5.676429], [4.37551, 0.797463, 15.90614], [4.377548, 3.423487, 17.048462], [2.92305, 1.229558, 18.374178], [2.925533, 3.850535, 19.550957], [5.840029, 1.352153, 0.651642], [5.846417, 3.977377, 1.82542], [4.38558, 1.784575, 3.154248], [4.387175, 4.39118, 4.293268], [2.924862, 3.015917, 14.544815], [4.391038, 0.82402, 13.164454], [4.391824, 3.456895, 12.044293], [2.932329, 1.292007, 10.692709], [5.851817, 3.923491, 9.554173], [4.389406, 1.751351, 8.207016], [4.384668, 4.36445, 7.084617], [5.849053, 2.2195, 5.681316], [5.830369, 5.634682, 15.907976], [5.835698, 8.263904, 17.050649], [4.381213, 6.068276, 18.368388], [4.381175, 8.697863, 19.556884], [7.30702, 6.194865, 0.625347], [7.307422, 8.834158, 1.827776], [5.867484, 6.629451, 3.09361], [5.869895, 9.287371, 4.303653], [4.382131, 7.854236, 14.544422], [5.852745, 5.659898, 13.170413], [5.845533, 8.298861, 12.040048], [4.390326, 6.123277, 10.712997], [7.311958, 8.775341, 9.553951], [5.867059, 6.59465, 8.255102], [5.871255, 9.264428, 7.07722], [7.334024, 7.059215, 5.680368], [7.292285, 0.797409, 15.906362], [7.293818, 3.42233, 17.050144], [5.838032, 1.23356, 18.373593], [5.841101, 3.857476, 19.550571], [0.006706, 1.366277, 0.650833], [0.010059, 3.996033, 1.82914], [7.306709, 1.818856, 3.160012], [7.308608, 4.440625, 4.3095], [5.840846, 3.015576, 14.544811], [7.305962, 0.826145, 13.163675], [7.308175, 3.462693, 12.044803], [5.849336, 1.291958, 10.692487], [0.015322, 3.942543, 9.549203], [7.309725, 1.790295, 8.19794], [7.30658, 4.41785, 7.064024], [0.01266, 2.228321, 5.680278], [-0.000411, 5.633781, 15.913907], [0.005022, 8.264034, 17.05025], [7.296681, 6.069691, 18.365606], [7.29982, 8.706132, 19.548333], [1.457837, 6.194147, 0.626837], [1.458972, 8.832593, 1.827736], [0.010621, 6.643852, 3.147362], [0.012316, 9.284316, 4.311523], [7.297765, 7.85392, 14.54544], [0.020948, 5.661105, 13.17756], [0.014622, 8.30532, 12.048308], [7.316107, 6.135041, 10.715836], [1.464439, 8.775924, 9.55353], [0.012736, 6.613848, 8.207986], [0.01172, 9.263795, 7.068842], [1.434397, 7.058225, 5.678709]]}, "relaxed_by_dft_angstrom": {"symbols": ["Au", "Au", "Au", "Au", "Au", "Au", "Au", "Au", "Au", "Au", "Au", "Au", "Au", "Au", "Au", "Au", "Au", "Au", "Au", "Au", "Au", "Au", "Au", "Au", "Au", "Au", "Au", "Au", "Au", "Au", "Au", "Sb", "Au", "Au", "Au", "Au", "Au", "Au", "Au", "Au", "Au", "Au", "Au", "Au", "Au", "Au", "Au", "Au", "Au", "Au", "Au", "Au", "Au", "Au", "Au", "Au", "Au", "Au", "Au", "Au", "Au", "Au", "Au", "Au", "Au", "Au", "Au", "Au", "Au", "Au", "Au", "Au", "Au", "Au", "Au", "Au", "Au", "Au", "Au", "Au", "Au", "Au", "Au", "Au", "Au", "Au", "Au", "Au", "Au", "Au", "Au", "Au", "Au", "Au", "Au", "Au"], "cell": [[8.748961, 0.0, 0.0], [0.0, 9.672341, 0.0], [-1.45816, 0.322411, 20.203903]], "positions": [[1.465637, 0.796929, 15.906556], [1.464395, 3.423133, 17.051308], [0.005447, 1.236936, 18.375923], [0.005478, 3.865158, 19.552805], [2.924349, 1.355667, 0.649449], [2.923386, 3.979938, 1.825868], [1.464973, 1.818952, 3.155579], [1.465995, 4.440239, 4.310721], [0.009862, 3.017496, 14.542922], [1.472309, 0.831795, 13.16107], [1.472624, 3.469063, 12.041881], [0.014091, 1.309183, 10.692357], [2.92832, 3.924366, 9.554769], [1.469214, 1.784749, 8.202176], [1.466726, 4.411323, 7.06497], [2.917449, 2.204453, 5.681298], [2.92023, 5.634214, 15.911386], [2.923074, 8.261977, 17.055447], [1.463153, 6.07218, 18.370016], [1.466534, 8.702287, 19.560585], [4.383561, 6.185905, 0.62932], [4.383575, 8.816906, 1.846815], [2.906206, 6.628598, 3.103841], [2.90614, 9.278882, 4.308333], [1.470774, 7.857513, 14.543947], [2.931648, 5.666266, 13.170359], [2.931366, 8.306446, 12.035624], [1.464848, 6.137967, 10.711299], [4.388748, 8.761328, 9.53253], [2.908724, 6.589152, 8.249033], [2.906331, 9.24997, 7.071646], [4.387024, 6.959434, 5.681399], [4.379984, 0.795465, 15.908312], [4.378885, 3.422318, 17.053105], [2.921458, 1.231486, 18.375072], [2.922148, 3.858411, 19.550892], [5.838664, 1.354945, 0.648443], [5.842877, 3.979237, 1.824477], [4.383514, 1.780681, 3.155906], [4.38521, 4.380969, 4.291446], [2.928237, 3.018172, 14.542943], [4.389502, 0.826354, 13.163301], [4.389512, 3.463746, 12.045038], [2.931727, 1.296161, 10.695006], [5.847642, 3.924526, 9.553029], [4.388265, 1.745207, 8.200903], [4.387337, 4.354516, 7.0878], [5.854836, 2.204366, 5.680538], [5.83538, 5.630655, 15.908013], [5.837922, 8.262398, 17.052162], [4.382357, 6.072075, 18.369435], [4.380412, 8.703488, 19.562134], [7.305573, 6.19763, 0.631949], [7.306438, 8.834846, 1.830729], [5.865255, 6.627703, 3.105857], [5.863569, 9.277333, 4.305301], [4.385667, 7.855857, 14.542968], [5.850452, 5.666991, 13.16822], [5.845743, 8.306819, 12.037307], [4.387659, 6.129045, 10.714467], [7.309256, 8.77689, 9.548448], [5.865348, 6.591248, 8.24959], [5.869156, 9.25243, 7.068747], [7.335083, 7.061667, 5.682618], [7.296324, 0.795409, 15.907183], [7.296682, 3.423473, 17.050733], [5.839826, 1.236403, 18.376307], [5.839021, 3.863662, 19.553606], [0.007996, 1.368335, 0.651022], [0.009894, 4.000747, 1.831636], [7.302948, 1.819038, 3.155243], [7.305342, 4.439308, 4.308809], [5.842675, 3.016924, 14.542276], [7.30606, 0.831964, 13.162182], [7.306331, 3.469188, 12.041023], [5.845618, 1.296916, 10.693978], [0.012672, 3.944356, 9.544391], [7.307051, 1.785921, 8.20175], [7.306022, 4.412736, 7.062893], [0.011794, 2.225657, 5.68021], [0.004163, 5.632244, 15.91046], [0.009396, 8.263418, 17.050004], [7.295396, 6.07378, 18.365912], [7.29875, 8.706135, 19.551845], [1.460315, 6.197817, 0.630082], [1.462496, 8.833543, 1.831718], [0.010582, 6.647317, 3.152186], [0.009829, 9.292786, 4.309864], [7.299736, 7.855527, 14.545034], [0.017188, 5.666417, 13.171976], [0.012521, 8.308636, 12.044749], [7.310218, 6.138646, 10.711482], [1.465917, 8.776177, 9.549596], [0.01307, 6.612458, 8.204389], [0.0137, 9.266639, 7.06866], [1.439506, 7.061995, 5.679456]]}}, {"cell": "Σ11(113) tilt boundary with one Sb", "site": "in place of one Au, 0.1 Å from site 2, with like sites only 2.92 Å apart, 12 neighbours at 2.89–3.06 Å and the next at 4.08", "energy_from_the_grain_eV": -0.093, "k_mesh": [4, 4, 2], "energy_eV": -1257030.2108417782, "stress_GPa": [[0.8732, 0.0116, 0.0263], [0.0116, 0.4376, -0.0365], [0.0263, -0.0365, -0.5006]], "total_site_moment_bohr_magnetons": 0.0, "start_made_by": "relaxation in the learned potential PET-OMat", "start_angstrom": {"symbols": ["Au", "Sb", "Au", "Au", "Au", "Au", "Au", "Au", "Au", "Au", "Au", "Au", "Au", "Au", "Au", "Au", "Au", "Au", "Au", "Au", "Au", "Au", "Au", "Au", "Au", "Au", "Au", "Au", "Au", "Au", "Au", "Au", "Au", "Au", "Au", "Au", "Au", "Au", "Au", "Au", "Au", "Au", "Au", "Au", "Au", "Au", "Au", "Au", "Au", "Au", "Au", "Au", "Au", "Au", "Au", "Au", "Au", "Au", "Au", "Au", "Au", "Au", "Au", "Au", "Au", "Au", "Au", "Au", "Au", "Au", "Au", "Au", "Au", "Au", "Au", "Au", "Au", "Au", "Au", "Au", "Au", "Au", "Au", "Au", "Au", "Au", "Au", "Au", "Au", "Au", "Au", "Au", "Au", "Au", "Au", "Au"], "cell": [[8.748961, 0.0, 0.0], [0.0, 9.672341, 0.0], [-1.45816, 0.322411, 20.203903]], "positions": [[1.465257, 0.738602, 15.882967], [1.45858, 3.434235, 16.947091], [-0.011568, 1.210064, 18.402523], [-0.00312, 3.874819, 19.594096], [2.925285, 1.37605, 0.673762], [2.929682, 3.999346, 1.855516], [1.471977, 1.800395, 3.177555], [1.478737, 4.425875, 4.320829], [-0.032354, 3.000108, 14.466807], [1.469474, 0.830806, 13.135661], [1.472364, 3.470689, 11.994654], [0.010703, 1.298729, 10.672919], [2.930125, 3.932387, 9.521447], [1.470278, 1.763454, 8.184813], [1.46362, 4.401296, 7.059061], [2.927518, 2.206352, 5.684039], [2.948416, 5.677895, 15.889679], [2.933215, 8.265526, 17.070007], [1.466111, 6.118, 18.405172], [1.469616, 8.72197, 19.59129], [4.386658, 6.206613, 0.680892], [4.386656, 8.833932, 1.858569], [2.931692, 6.639155, 3.181742], [2.929137, 9.263263, 4.323655], [1.465447, 7.840997, 14.523095], [2.934986, 5.662488, 13.141644], [2.928383, 8.303038, 12.025467], [1.473154, 6.139671, 10.674358], [4.384661, 8.763871, 9.532393], [2.926072, 6.599127, 8.18587], [2.925406, 9.235086, 7.064148], [4.385218, 7.043242, 5.686667], [4.389415, 0.790566, 15.901845], [4.404135, 3.424288, 17.057547], [2.943779, 1.209952, 18.40218], [2.936412, 3.875624, 19.591868], [5.844253, 1.365259, 0.675838], [5.850269, 3.99207, 1.865752], [4.386947, 1.800264, 3.178669], [4.391268, 4.425577, 4.321005], [2.956771, 3.000688, 14.465444], [4.394427, 0.821974, 13.147369], [4.399498, 3.467474, 12.00138], [2.932956, 1.298895, 10.673829], [5.844175, 3.93218, 9.523731], [4.385534, 1.761442, 8.182819], [4.381496, 4.400615, 7.059318], [5.844233, 2.205649, 5.685407], [5.829775, 5.647207, 15.909071], [5.840816, 8.260109, 17.064432], [4.38792, 6.079038, 18.397337], [4.393743, 8.693699, 19.589915], [7.302225, 6.192816, 0.683234], [7.302372, 8.827848, 1.86114], [5.847817, 6.637072, 3.183093], [5.844893, 9.262722, 4.324071], [4.38517, 7.866973, 14.530173], [5.851876, 5.663893, 13.159841], [5.844514, 8.297852, 12.022981], [4.389852, 6.137846, 10.678443], [7.304019, 8.763927, 9.532907], [5.842172, 6.600571, 8.187387], [5.842246, 9.23521, 7.064619], [7.301686, 7.045233, 5.686977], [7.28738, 0.789687, 15.901152], [7.264425, 3.422966, 17.058264], [5.841042, 1.228071, 18.388647], [5.841987, 3.864209, 19.581018], [0.005154, 1.364708, 0.67647], [0.008791, 3.992273, 1.866526], [7.303452, 1.798298, 3.181237], [7.308817, 4.427386, 4.330013], [5.836625, 3.020794, 14.530331], [7.296117, 0.821315, 13.146287], [7.294254, 3.46809, 12.001219], [5.845943, 1.292563, 10.667865], [0.012047, 3.93317, 9.523621], [7.303973, 1.761257, 8.183265], [7.296763, 4.401327, 7.066264], [0.012687, 2.207216, 5.684258], [-0.038644, 5.676054, 15.890478], [-0.000698, 8.265371, 17.069161], [7.292955, 6.077972, 18.397934], [7.294949, 8.693743, 19.589163], [1.469397, 6.206895, 0.680408], [1.468583, 8.833626, 1.858646], [0.015682, 6.636903, 3.182994], [0.013732, 9.263294, 4.324584], [7.295736, 7.865763, 14.529274], [0.020533, 5.661736, 13.142428], [0.013197, 8.301481, 12.024673], [7.30302, 6.138605, 10.678989], [1.470759, 8.768824, 9.533987], [0.010734, 6.600787, 8.187945], [0.010453, 9.235558, 7.064982], [1.468392, 7.044051, 5.68595]]}, "relaxed_by_dft_angstrom": {"symbols": ["Au", "Sb", "Au", "Au", "Au", "Au", "Au", "Au", "Au", "Au", "Au", "Au", "Au", "Au", "Au", "Au", "Au", "Au", "Au", "Au", "Au", "Au", "Au", "Au", "Au", "Au", "Au", "Au", "Au", "Au", "Au", "Au", "Au", "Au", "Au", "Au", "Au", "Au", "Au", "Au", "Au", "Au", "Au", "Au", "Au", "Au", "Au", "Au", "Au", "Au", "Au", "Au", "Au", "Au", "Au", "Au", "Au", "Au", "Au", "Au", "Au", "Au", "Au", "Au", "Au", "Au", "Au", "Au", "Au", "Au", "Au", "Au", "Au", "Au", "Au", "Au", "Au", "Au", "Au", "Au", "Au", "Au", "Au", "Au", "Au", "Au", "Au", "Au", "Au", "Au", "Au", "Au", "Au", "Au", "Au", "Au"], "cell": [[8.748961, 0.0, 0.0], [0.0, 9.672341, 0.0], [-1.45816, 0.322411, 20.203903]], "positions": [[1.465257, 0.738602, 15.882967], [1.45858, 3.434235, 16.947091], [-0.011568, 1.210064, 18.402523], [-0.00312, 3.874819, 19.594096], [2.925285, 1.37605, 0.673762], [2.929682, 3.999346, 1.855516], [1.471977, 1.800395, 3.177555], [1.478737, 4.425875, 4.320829], [-0.032354, 3.000108, 14.466807], [1.469474, 0.830806, 13.135661], [1.472364, 3.470689, 11.994654], [0.010703, 1.298729, 10.672919], [2.930125, 3.932387, 9.521447], [1.470278, 1.763454, 8.184813], [1.46362, 4.401296, 7.059061], [2.927518, 2.206352, 5.684039], [2.948416, 5.677895, 15.889679], [2.933215, 8.265526, 17.070007], [1.466111, 6.118, 18.405172], [1.469616, 8.72197, 19.59129], [4.386658, 6.206613, 0.680892], [4.386656, 8.833932, 1.858569], [2.931692, 6.639155, 3.181742], [2.929137, 9.263263, 4.323655], [1.465447, 7.840997, 14.523095], [2.934986, 5.662488, 13.141644], [2.928383, 8.303038, 12.025467], [1.473154, 6.139671, 10.674358], [4.384661, 8.763871, 9.532393], [2.926072, 6.599127, 8.18587], [2.925406, 9.235086, 7.064148], [4.385218, 7.043242, 5.686667], [4.389415, 0.790566, 15.901845], [4.404135, 3.424288, 17.057547], [2.943779, 1.209952, 18.40218], [2.936412, 3.875624, 19.591868], [5.844253, 1.365259, 0.675838], [5.850269, 3.99207, 1.865752], [4.386947, 1.800264, 3.178669], [4.391268, 4.425577, 4.321005], [2.956771, 3.000688, 14.465444], [4.394427, 0.821974, 13.147369], [4.399498, 3.467474, 12.00138], [2.932956, 1.298895, 10.673829], [5.844175, 3.93218, 9.523731], [4.385534, 1.761442, 8.182819], [4.381496, 4.400615, 7.059318], [5.844233, 2.205649, 5.685407], [5.829775, 5.647207, 15.909071], [5.840816, 8.260109, 17.064432], [4.38792, 6.079038, 18.397337], [4.393743, 8.693699, 19.589915], [7.302225, 6.192816, 0.683234], [7.302372, 8.827848, 1.86114], [5.847817, 6.637072, 3.183093], [5.844893, 9.262722, 4.324071], [4.38517, 7.866973, 14.530173], [5.851876, 5.663893, 13.159841], [5.844514, 8.297852, 12.022981], [4.389852, 6.137846, 10.678443], [7.304019, 8.763927, 9.532907], [5.842172, 6.600571, 8.187387], [5.842246, 9.23521, 7.064619], [7.301686, 7.045233, 5.686977], [7.28738, 0.789687, 15.901152], [7.264425, 3.422966, 17.058264], [5.841042, 1.228071, 18.388647], [5.841987, 3.864209, 19.581018], [0.005154, 1.364708, 0.67647], [0.008791, 3.992273, 1.866526], [7.303452, 1.798298, 3.181237], [7.308817, 4.427386, 4.330013], [5.836625, 3.020794, 14.530331], [7.296117, 0.821315, 13.146287], [7.294254, 3.46809, 12.001219], [5.845943, 1.292563, 10.667865], [0.012047, 3.93317, 9.523621], [7.303973, 1.761257, 8.183265], [7.296763, 4.401327, 7.066264], [0.012687, 2.207216, 5.684258], [-0.038644, 5.676054, 15.890478], [-0.000698, 8.265371, 17.069161], [7.292955, 6.077972, 18.397934], [7.294949, 8.693743, 19.589163], [1.469397, 6.206895, 0.680408], [1.468583, 8.833626, 1.858646], [0.015682, 6.636903, 3.182994], [0.013732, 9.263294, 4.324584], [7.295736, 7.865763, 14.529274], [0.020533, 5.661736, 13.142428], [0.013197, 8.301481, 12.024673], [7.30302, 6.138605, 10.678989], [1.470759, 8.768824, 9.533987], [0.010734, 6.600787, 8.187945], [0.010453, 9.235558, 7.064982], [1.468392, 7.044051, 5.68595]]}}, {"cell": "clean Σ5(100) twist boundary", "k_mesh": [4, 4, 2], "energy_eV": -1316346.947718376, "stress_GPa": [[1.8846, -0.038, -0.0541], [-0.038, 1.7833, 0.018], [-0.0541, 0.018, 0.1908]], "total_site_moment_bohr_magnetons": 0.0, "start_made_by": "relaxation in the learned potential PET-OMat", "start_angstrom": {"symbols": ["Au", "Au", "Au", "Au", "Au", "Au", "Au", "Au", "Au", "Au", "Au", "Au", "Au", "Au", "Au", "Au", "Au", "Au", "Au", "Au", "Au", "Au", "Au", "Au", "Au", "Au", "Au", "Au", "Au", "Au", "Au", "Au", "Au", "Au", "Au", "Au", "Au", "Au", "Au", "Au", "Au", "Au", "Au", "Au", "Au", "Au", "Au", "Au", "Au", "Au", "Au", "Au", "Au", "Au", "Au", "Au", "Au", "Au", "Au", "Au", "Au", "Au", "Au", "Au", "Au", "Au", "Au", "Au", "Au", "Au", "Au", "Au", "Au", "Au", "Au", "Au", "Au", "Au", "Au", "Au", "Au", "Au", "Au", "Au", "Au", "Au", "Au", "Au", "Au", "Au", "Au", "Au", "Au", "Au", "Au", "Au", "Au", "Au", "Au", "Au"], "cell": [[8.748961, -2.91632, 0.0], [2.91632, 8.748961, 0.0], [1.749792, -0.583264, 21.268301]], "positions": [[10.52832, 2.248546, 17.20622], [4.685574, 2.324675, 16.860195], [4.673985, 5.31329, 17.206249], [7.675675, 2.337467, 17.205697], [10.43812, -0.601266, 17.205359], [11.928068, 3.802462, 19.191777], [6.127068, 3.735578, 19.197805], [9.05504, 0.870618, 19.289798], [3.24663, 0.924336, 19.188972], [3.276237, 3.7679, 19.193999], [0.018773, 0.001207, 0.010574], [10.527249, -0.582976, 21.277035], [10.520151, 2.338549, 21.267928], [2.93247, 2.913242, 0.02152], [2.925372, 5.834768, 0.012413], [1.524553, 1.449329, 2.097671], [10.176384, 1.483891, 2.09545], [10.205991, 4.327455, 2.100476], [4.397581, 4.381173, 1.99965], [7.325553, 1.516214, 2.091643], [2.9243, 3.003246, 4.083229], [3.014501, 5.853057, 4.08409], [5.776946, 2.914324, 4.083752], [8.778636, -0.061499, 4.0832], [8.767047, 2.927117, 4.429254], [2.695462, 1.97962, 14.71824], [10.855504, 3.252784, 14.71735], [4.333188, 4.31359, 14.71738], [6.668658, 2.67314, 14.717902], [9.053063, 0.868845, 15.063404], [4.685056, 2.32728, 12.633801], [4.145741, 6.396571, 12.731822], [9.364015, -1.114792, 12.734627], [8.74641, 2.862464, 12.725794], [11.046468, 1.177823, 12.729601], [9.642631, -3.206745, 10.644724], [9.058894, 0.871101, 10.633778], [2.635133, 2.047729, 10.646564], [10.817488, 3.204062, 10.642885], [4.393726, 4.380691, 10.655671], [8.767564, 2.924512, 8.655648], [2.406153, 4.073968, 8.559848], [4.706211, 2.389328, 8.563655], [4.088606, 6.366584, 8.554822], [9.30688, -1.14478, 8.557627], [10.757159, 3.272172, 6.571209], [4.399557, 4.382946, 6.226045], [6.783963, 2.578652, 6.571547], [9.119432, 0.938202, 6.572069], [2.597117, 1.999008, 6.572098], [4.695679, -0.667775, 17.20622], [10.518215, 5.240995, 16.860195], [7.590305, -0.519351, 17.206249], [1.843034, -0.578853, 17.205697], [7.521799, 5.231375, 17.205359], [6.095427, 0.886142, 19.191777], [9.043388, -2.097063, 19.197805], [6.138719, 6.703259, 19.289798], [9.079271, 3.840657, 19.188972], [9.108878, 6.684221, 19.193999], [5.851414, 2.917528, 0.010574], [7.610928, 5.249665, 21.277035], [4.68751, -0.577771, 21.267928], [8.765111, 5.829563, 0.02152], [5.841692, 0.002127, 0.012413], [7.357194, 4.36565, 2.097671], [4.343743, -1.432429, 2.09545], [4.37335, 1.411135, 2.100476], [7.313901, -1.451468, 1.99965], [4.409232, 7.348855, 2.091643], [8.756941, 5.919566, 4.083229], [5.930821, 0.020416, 4.08409], [11.609587, 5.830644, 4.083752], [5.862316, 5.771142, 4.0832], [2.934406, 0.010796, 4.429254], [8.528103, 4.89594, 14.71824], [5.022863, 0.336463, 14.71735], [7.249509, -1.519051, 14.71738], [9.584978, -3.159501, 14.717902], [6.136743, 6.701486, 15.063404], [10.517697, 5.2436, 12.633801], [7.062061, 0.56393, 12.731822], [6.447695, 4.717849, 12.734627], [2.913769, -0.053857, 12.725794], [5.213827, -1.738497, 12.729601], [6.72631, 2.625896, 10.644724], [6.142574, 6.703742, 10.633778], [8.467774, 4.96405, 10.646564], [4.984847, 0.287742, 10.642885], [7.310047, -1.45195, 10.655671], [2.934923, 0.008191, 8.655648], [5.322473, -1.758673, 8.559848], [10.538852, 5.305648, 8.563655], [7.004926, 0.533943, 8.554822], [6.39056, 4.687861, 8.557627], [4.924518, 0.355851, 6.571209], [7.315878, -1.449695, 6.226045], [3.867642, 8.411293, 6.571547], [6.203112, 6.770843, 6.572069], [8.429758, 4.915328, 6.572098]]}, "relaxed_by_dft_angstrom": {"symbols": ["Au", "Au", "Au", "Au", "Au", "Au", "Au", "Au", "Au", "Au", "Au", "Au", "Au", "Au", "Au", "Au", "Au", "Au", "Au", "Au", "Au", "Au", "Au", "Au", "Au", "Au", "Au", "Au", "Au", "Au", "Au", "Au", "Au", "Au", "Au", "Au", "Au", "Au", "Au", "Au", "Au", "Au", "Au", "Au", "Au", "Au", "Au", "Au", "Au", "Au", "Au", "Au", "Au", "Au", "Au", "Au", "Au", "Au", "Au", "Au", "Au", "Au", "Au", "Au", "Au", "Au", "Au", "Au", "Au", "Au", "Au", "Au", "Au", "Au", "Au", "Au", "Au", "Au", "Au", "Au", "Au", "Au", "Au", "Au", "Au", "Au", "Au", "Au", "Au", "Au", "Au", "Au", "Au", "Au", "Au", "Au", "Au", "Au", "Au", "Au"], "cell": [[8.748961, -2.91632, 0.0], [2.91632, 8.748961, 0.0], [1.749792, -0.583264, 21.268301]], "positions": [[10.526207, 2.264002, 17.208182], [4.684093, 2.327112, 16.847706], [4.674184, 5.304876, 17.207951], [7.659124, 2.337966, 17.210229], [10.451172, -0.59909, 17.207412], [11.932421, 3.810074, 19.191038], [6.125629, 3.748337, 19.205041], [9.05925, 0.8701, 19.289341], [3.245659, 0.915497, 19.188831], [3.271506, 3.769402, 19.191925], [0.018774, 0.001207, 0.010574], [10.532606, -0.584734, 21.27878], [10.524332, 2.340078, 21.271041], [2.928289, 2.911713, 0.018408], [2.920015, 5.836526, 0.010669], [1.5202, 1.441717, 2.098411], [10.181115, 1.48239, 2.097524], [10.206961, 4.336295, 2.100617], [4.393371, 4.381691, 2.000107], [7.326992, 1.503454, 2.084407], [2.926414, 2.98779, 4.081267], [3.001449, 5.850881, 4.082037], [5.793497, 2.913825, 4.07922], [8.778437, -0.053084, 4.081498], [8.768527, 2.92468, 4.441743], [2.686326, 1.989192, 14.716188], [10.850295, 3.246172, 14.715649], [4.344153, 4.324686, 14.715418], [6.682198, 2.663608, 14.71337], [9.05571, 0.869907, 15.075893], [4.681378, 2.329391, 12.634258], [4.146825, 6.405272, 12.732562], [9.359488, -1.122446, 12.734768], [8.755216, 2.871808, 12.718558], [11.051153, 1.176186, 12.731675], [9.642631, -3.206745, 10.644724], [9.061322, 0.867369, 10.63689], [2.629792, 2.049537, 10.64482], [10.822828, 3.202255, 10.644629], [4.391299, 4.384423, 10.652558], [8.771243, 2.922401, 8.655191], [2.401467, 4.075605, 8.557774], [4.697404, 2.379983, 8.570891], [4.093133, 6.374237, 8.554681], [9.305796, -1.153481, 8.556887], [10.766295, 3.262599, 6.573261], [4.396911, 4.381885, 6.213555], [6.770423, 2.588183, 6.576078], [9.108468, 0.927105, 6.574031], [2.602325, 2.005619, 6.5738], [4.693566, -0.652319, 17.208182], [10.516734, 5.243432, 16.847706], [7.590505, -0.527765, 17.207951], [1.826484, -0.578354, 17.210229], [7.534852, 5.233551, 17.207412], [6.09978, 0.893754, 19.191038], [9.041949, -2.084303, 19.205041], [6.142929, 6.702741, 19.289341], [9.0783, 3.831817, 19.188831], [9.104147, 6.685722, 19.191925], [5.851414, 2.917528, 0.010574], [7.616285, 5.247906, 21.27878], [4.691691, -0.576242, 21.271041], [8.760929, 5.828033, 0.018408], [5.836336, 0.003885, 0.010669], [7.352841, 4.358038, 2.098411], [4.348474, -1.433931, 2.097524], [4.374321, 1.419974, 2.100617], [7.309692, -1.450949, 2.000107], [4.410671, 7.336095, 2.084407], [8.759055, 5.90411, 4.081267], [5.917769, 0.018241, 4.082037], [11.626137, 5.830146, 4.07922], [5.862116, 5.779556, 4.081498], [2.935887, 0.008359, 4.441743], [8.518966, 4.905513, 14.716188], [5.017655, 0.329852, 14.715649], [7.260473, -1.507954, 14.715418], [9.598518, -3.169032, 14.71337], [6.139389, 6.702547, 15.075893], [10.514018, 5.245711, 12.634258], [7.063145, 0.572632, 12.732562], [6.443167, 4.710195, 12.734768], [2.922576, -0.044512, 12.718558], [5.218513, -1.740134, 12.731675], [6.72631, 2.625896, 10.644724], [6.145001, 6.700009, 10.63689], [8.462433, 4.965857, 10.64482], [4.990188, 0.285934, 10.644629], [7.307619, -1.448218, 10.652558], [2.938603, 0.00608, 8.655191], [5.317788, -1.757035, 8.557774], [10.530045, 5.296304, 8.570891], [7.009453, 0.541597, 8.554681], [6.389475, 4.67916, 8.556887], [4.933654, 0.346279, 6.573261], [7.313232, -1.450756, 6.213555], [3.854103, 8.420824, 6.576078], [6.192147, 6.759746, 6.574031], [8.434966, 4.92194, 6.5738]]}}, {"cell": "Σ5(100) twist boundary with one Sb", "site": "in place of one Au, 0.2 Å from site 2, 12 neighbours at 2.89–3.31 Å and the next at 4.02", "energy_from_the_grain_eV": -0.535, "k_mesh": [4, 4, 2], "energy_eV": -1309682.4982776453, "stress_GPa": [[1.2199, -0.0051, -0.0436], [-0.0051, 1.1788, 0.0258], [-0.0436, 0.0258, -0.3613]], "total_site_moment_bohr_magnetons": 0.0, "start_made_by": "relaxation in the learned potential PET-OMat", "start_angstrom": {"symbols": ["Au", "Au", "Au", "Au", "Au", "Au", "Au", "Au", "Au", "Au", "Au", "Au", "Au", "Au", "Au", "Au", "Au", "Au", "Au", "Au", "Au", "Au", "Au", "Au", "Sb", "Au", "Au", "Au", "Au", "Au", "Au", "Au", "Au", "Au", "Au", "Au", "Au", "Au", "Au", "Au", "Au", "Au", "Au", "Au", "Au", "Au", "Au", "Au", "Au", "Au", "Au", "Au", "Au", "Au", "Au", "Au", "Au", "Au", "Au", "Au", "Au", "Au", "Au", "Au", "Au", "Au", "Au", "Au", "Au", "Au", "Au", "Au", "Au", "Au", "Au", "Au", "Au", "Au", "Au", "Au", "Au", "Au", "Au", "Au", "Au", "Au", "Au", "Au", "Au", "Au", "Au", "Au", "Au", "Au", "Au", "Au", "Au", "Au", "Au", "Au"], "cell": [[8.748961, -2.91632, 0.0], [2.91632, 8.748961, 0.0], [1.749792, -0.583264, 21.268301]], "positions": [[10.535243, 2.262589, 17.207312], [4.68445, 2.333023, 16.849175], [4.676966, 5.30757, 17.208997], [7.670178, 2.341522, 17.20705], [10.450597, -0.597835, 17.206183], [11.939039, 3.808449, 19.188558], [6.127467, 3.746067, 19.190789], [9.06248, 0.874283, 19.283297], [3.252553, 0.915533, 19.171352], [3.272366, 3.767786, 19.188377], [0.032834, 0.007394, -0.012832], [10.529466, -0.596364, 21.256552], [10.528707, 2.340028, 21.261449], [2.935354, 2.900701, -0.002866], [2.936505, 5.83013, -0.010881], [1.515371, 1.427296, 2.082812], [10.195226, 1.455992, 2.045844], [10.238993, 4.34853, 2.047307], [4.395506, 4.380897, 1.994839], [7.301164, 1.485141, 2.030873], [2.898511, 2.968978, 4.076311], [3.036275, 5.837891, 4.07977], [5.758033, 2.926296, 4.076293], [8.768023, -0.089805, 4.079642], [8.756546, 2.925729, 4.584072], [2.689727, 1.99922, 14.721963], [10.846925, 3.25668, 14.723129], [4.340059, 4.333206, 14.721378], [6.684722, 2.678667, 14.721211], [9.058118, 0.879327, 15.075918], [4.69124, 2.340818, 12.650679], [4.14173, 6.414805, 12.749933], [9.358008, -1.106237, 12.753087], [8.75362, 2.88474, 12.714452], [11.045983, 1.191653, 12.743321], [9.641979, -3.194074, 10.68266], [9.062288, 0.88307, 10.639994], [2.633813, 2.058431, 10.685081], [10.813804, 3.211525, 10.644528], [4.38662, 4.392623, 10.680088], [8.76831, 2.926068, 8.629732], [2.416833, 4.085599, 8.579256], [4.687789, 2.357126, 8.623187], [4.095809, 6.406924, 8.604846], [9.333255, -1.15381, 8.610285], [10.831554, 3.287041, 6.613428], [4.390673, 4.387158, 6.218116], [6.690843, 2.572752, 6.621007], [9.12188, 0.85712, 6.616813], [2.666385, 2.013542, 6.595743], [4.699398, -0.657605, 17.1996], [10.51595, 5.247366, 16.851045], [7.59638, -0.519657, 17.201663], [1.831829, -0.579323, 17.203968], [7.534152, 5.230541, 17.201831], [6.102486, 0.893343, 19.174044], [9.045317, -2.086395, 19.18896], [6.149726, 6.705838, 19.275226], [9.086184, 3.833208, 19.181472], [9.10975, 6.683471, 19.173556], [5.845298, 2.923408, -0.011196], [7.617076, 5.25475, 21.255847], [4.697927, -0.578011, 21.255333], [8.769546, 5.838063, -0.000666], [5.83046, -0.000614, -0.015876], [7.344228, 4.379966, 2.048791], [4.358635, -1.422373, 2.083506], [4.363489, 1.425598, 2.085211], [7.311718, -1.45176, 1.995431], [4.428197, 7.327911, 2.06959], [8.774453, 5.937448, 4.07871], [5.900615, 0.047111, 4.079376], [11.646244, 5.799801, 4.075132], [5.89261, 5.796391, 4.078032], [2.93521, 0.008448, 4.45218], [8.519203, 4.910111, 14.717011], [5.024017, 0.345153, 14.722798], [7.252115, -1.501156, 14.719279], [9.588555, -3.153249, 14.722417], [6.137569, 6.708477, 15.076719], [10.508769, 5.248478, 12.644374], [7.0701, 0.588196, 12.745695], [6.442784, 4.716802, 12.74281], [2.923947, -0.040013, 12.747001], [5.218239, -1.736891, 12.746462], [6.73217, 2.633874, 10.645406], [6.140734, 6.705603, 10.670411], [8.4619, 4.96551, 10.644515], [4.993423, 0.289384, 10.682869], [7.308048, -1.439799, 10.682595], [2.939073, 0.011391, 8.68574], [5.290852, -1.745624, 8.608138], [10.524289, 5.319984, 8.595507], [7.012883, 0.528437, 8.579976], [6.368775, 4.679555, 8.581767], [4.935514, 0.280586, 6.594661], [7.310312, -1.448492, 6.217653], [3.846734, 8.492045, 6.599732], [6.120766, 6.75694, 6.59645], [8.412843, 4.997755, 6.617489]]}, "relaxed_by_dft_angstrom": {"symbols": ["Au", "Au", "Au", "Au", "Au", "Au", "Au", "Au", "Au", "Au", "Au", "Au", "Au", "Au", "Au", "Au", "Au", "Au", "Au", "Au", "Au", "Au", "Au", "Au", "Sb", "Au", "Au", "Au", "Au", "Au", "Au", "Au", "Au", "Au", "Au", "Au", "Au", "Au", "Au", "Au", "Au", "Au", "Au", "Au", "Au", "Au", "Au", "Au", "Au", "Au", "Au", "Au", "Au", "Au", "Au", "Au", "Au", "Au", "Au", "Au", "Au", "Au", "Au", "Au", "Au", "Au", "Au", "Au", "Au", "Au", "Au", "Au", "Au", "Au", "Au", "Au", "Au", "Au", "Au", "Au", "Au", "Au", "Au", "Au", "Au", "Au", "Au", "Au", "Au", "Au", "Au", "Au", "Au", "Au", "Au", "Au", "Au", "Au", "Au", "Au"], "cell": [[8.748961, -2.91632, 0.0], [2.91632, 8.748961, 0.0], [1.749792, -0.583264, 21.268301]], "positions": [[10.530436, 2.266784, 17.211844], [4.688922, 2.330243, 16.844907], [4.671127, 5.308944, 17.207347], [7.667675, 2.341228, 17.209841], [10.450768, -0.59556, 17.201956], [11.938764, 3.810041, 19.188079], [6.122952, 3.744813, 19.187972], [9.059917, 0.871523, 19.281358], [3.252752, 0.920681, 19.171733], [3.273367, 3.767832, 19.184603], [0.037039, 0.013274, -0.013227], [10.530635, -0.595821, 21.253867], [10.528735, 2.338768, 21.256619], [2.941076, 2.897073, -0.001249], [2.934136, 5.829446, -0.005734], [1.525178, 1.437948, 2.090122], [10.195032, 1.459835, 2.043228], [10.231886, 4.346253, 2.046341], [4.39674, 4.379954, 1.99507], [7.307013, 1.487365, 2.02238], [2.922916, 2.980408, 4.077371], [3.012239, 5.849935, 4.075843], [5.787735, 2.915056, 4.071869], [8.778605, -0.064366, 4.072959], [8.750534, 2.909028, 4.630402], [2.695415, 2.002462, 14.718429], [10.855178, 3.258976, 14.727347], [4.344989, 4.334485, 14.71682], [6.687622, 2.676664, 14.720179], [9.061869, 0.881087, 15.078437], [4.690793, 2.340113, 12.646737], [4.139898, 6.414575, 12.743869], [9.359023, -1.106249, 12.74684], [8.755945, 2.881463, 12.727179], [11.045208, 1.190591, 12.744687], [9.640181, -3.193687, 10.677268], [9.061614, 0.880811, 10.645116], [2.633369, 2.055562, 10.679737], [10.813789, 3.211881, 10.65135], [4.385698, 4.392661, 10.678708], [8.76673, 2.928082, 8.650599], [2.416692, 4.078682, 8.58444], [4.683816, 2.361187, 8.617427], [4.100636, 6.403882, 8.594871], [9.327852, -1.159679, 8.600914], [10.824326, 3.269908, 6.624267], [4.390555, 4.3901, 6.204291], [6.693971, 2.596528, 6.6361], [9.107431, 0.858389, 6.629163], [2.636661, 2.00762, 6.587688], [4.697154, -0.655361, 17.202669], [10.518836, 5.251322, 16.851729], [7.594506, -0.51994, 17.201368], [1.832338, -0.575647, 17.20279], [7.529853, 5.232274, 17.20484], [6.104446, 0.889972, 19.178301], [9.04417, -2.086234, 19.184986], [6.141916, 6.706357, 19.27519], [9.084157, 3.834466, 19.181797], [9.106777, 6.681383, 19.174298], [5.843824, 2.923919, -0.010808], [7.609245, 5.259076, 21.25255], [4.692672, -0.579497, 21.259057], [8.771966, 5.837479, -0.000509], [5.82532, -0.007784, -0.014109], [7.343379, 4.378636, 2.039982], [4.350836, -1.431951, 2.085988], [4.371444, 1.416856, 2.092237], [7.314815, -1.453435, 1.992807], [4.417957, 7.336069, 2.076108], [8.762228, 5.907472, 4.070773], [5.910512, 0.021819, 4.071677], [11.63677, 5.821502, 4.073589], [5.870075, 5.789256, 4.075453], [2.937629, 0.008942, 4.454229], [8.523675, 4.909732, 14.723096], [5.026879, 0.341405, 14.721484], [7.257859, -1.500426, 14.715468], [9.593, -3.148442, 14.719426], [6.137256, 6.707046, 15.077865], [10.510126, 5.248064, 12.646775], [7.068236, 0.585867, 12.743571], [6.443751, 4.718022, 12.746944], [2.923394, -0.041073, 12.745856], [5.21698, -1.738114, 12.74566], [6.73034, 2.632489, 10.653902], [6.137257, 6.707747, 10.667147], [8.45814, 4.967535, 10.656286], [4.98853, 0.287977, 10.679472], [7.305242, -1.441845, 10.680259], [2.9365, 0.010825, 8.67821], [5.292057, -1.738147, 8.602549], [10.529051, 5.32082, 8.599716], [7.005098, 0.528568, 8.584687], [6.3682, 4.689908, 8.587963], [4.937673, 0.320476, 6.582478], [7.31158, -1.451003, 6.201408], [3.852727, 8.454564, 6.588976], [6.164073, 6.763216, 6.584731], [8.43442, 4.992838, 6.629465]]}}, {"cell": "Σ5(100) twist boundary with one Sb", "site": "in place of one Au, 0.1 Å from site 1, with like sites only 2.70 Å apart, 10 neighbours at 2.69–3.12 Å and the next at 3.68", "energy_from_the_grain_eV": -0.523, "k_mesh": [4, 4, 2], "energy_eV": -1309682.4918038375, "stress_GPa": [[1.2502, -0.0325, -0.0835], [-0.0325, 1.295, 0.0373], [-0.0835, 0.0373, -0.1927]], "total_site_moment_bohr_magnetons": 0.0, "start_made_by": "relaxation in the learned potential PET-OMat", "start_angstrom": {"symbols": ["Au", "Au", "Au", "Au", "Au", "Au", "Au", "Au", "Au", "Au", "Au", "Au", "Au", "Au", "Au", "Au", "Au", "Au", "Au", "Au", "Au", "Au", "Au", "Au", "Au", "Au", "Au", "Au", "Au", "Au", "Au", "Au", "Au", "Au", "Au", "Au", "Au", "Au", "Au", "Au", "Au", "Au", "Au", "Au", "Au", "Au", "Au", "Sb", "Au", "Au", "Au", "Au", "Au", "Au", "Au", "Au", "Au", "Au", "Au", "Au", "Au", "Au", "Au", "Au", "Au", "Au", "Au", "Au", "Au", "Au", "Au", "Au", "Au", "Au", "Au", "Au", "Au", "Au", "Au", "Au", "Au", "Au", "Au", "Au", "Au", "Au", "Au", "Au", "Au", "Au", "Au", "Au", "Au", "Au", "Au", "Au", "Au", "Au", "Au", "Au"], "cell": [[8.748961, -2.91632, 0.0], [2.91632, 8.748961, 0.0], [1.749792, -0.583264, 21.268301]], "positions": [[10.529327, 2.258223, 17.214444], [4.68751, 2.32412, 16.856995], [4.674617, 5.303114, 17.214646], [7.663301, 2.334615, 17.215549], [10.451253, -0.603399, 17.214564], [11.934287, 3.80586, 19.193434], [6.127052, 3.742631, 19.205108], [9.057932, 0.869792, 19.292204], [3.24869, 0.911845, 19.186133], [3.272139, 3.765595, 19.193287], [0.022476, 0.003488, -0.000982], [10.525855, -0.585478, 21.269719], [10.519131, 2.339107, 21.269586], [2.924266, 2.910641, 0.015601], [2.927676, 5.832841, -0.000304], [1.507265, 1.445338, 2.089405], [10.174197, 1.483202, 2.068536], [10.221645, 4.35215, 2.065893], [4.389793, 4.37905, 2.003019], [7.302087, 1.503572, 2.083772], [2.877284, 2.999176, 4.07785], [3.006594, 5.869567, 4.054411], [5.74146, 2.911728, 4.099017], [8.747441, -0.033694, 4.067097], [8.853217, 2.956654, 4.36439], [2.693802, 1.991099, 14.730289], [10.855365, 3.249959, 14.729707], [4.353392, 4.31994, 14.726597], [6.690909, 2.661672, 14.72131], [9.059289, 0.871287, 15.084902], [4.693503, 2.329099, 12.646905], [4.152357, 6.403902, 12.759652], [9.359527, -1.109481, 12.763312], [8.763282, 2.874113, 12.72263], [11.05772, 1.179534, 12.752171], [9.644468, -3.193173, 10.682948], [9.075477, 0.879864, 10.641676], [2.628925, 2.051808, 10.686656], [10.844485, 3.211858, 10.67929], [4.39908, 4.376699, 10.666017], [8.840098, 2.950997, 8.674184], [2.431414, 4.091658, 8.564206], [4.68306, 2.333365, 8.619749], [4.074973, 6.405363, 8.583997], [9.345442, -1.122833, 8.58153], [10.774795, 3.358883, 6.555657], [4.28751, 4.461936, 6.210296], [6.811931, 2.57217, 6.554249], [9.193935, 0.944972, 6.545523], [2.65142, 2.009277, 6.580599], [4.700141, -0.6611, 17.208688], [10.51441, 5.241231, 16.858269], [7.594577, -0.527307, 17.21446], [1.83197, -0.583877, 17.217069], [7.534201, 5.226393, 17.210009], [6.09887, 0.891858, 19.190282], [9.042813, -2.087883, 19.203372], [6.150057, 6.699529, 19.286681], [9.079756, 3.827036, 19.190706], [9.107913, 6.678903, 19.18954], [5.846002, 2.914919, 0.012226], [7.615407, 5.23944, 21.274456], [4.695328, -0.576878, 21.260811], [8.761016, 5.824861, 0.012077], [5.832688, 0.003866, 0.005681], [7.345005, 4.347223, 2.100957], [4.350139, -1.445775, 2.073413], [4.352678, 1.422337, 2.09694], [7.307364, -1.445347, 1.993513], [4.419725, 7.344946, 2.068602], [8.763563, 5.891787, 4.068558], [5.873115, -0.002753, 4.065449], [11.631298, 5.837844, 4.071946], [5.866677, 5.79517, 4.07194], [2.917695, 0.01324, 4.439368], [8.519252, 4.900346, 14.722701], [5.022203, 0.333846, 14.725116], [7.249872, -1.505598, 14.729062], [9.593439, -3.15776, 14.732792], [6.138003, 6.701162, 15.084807], [10.516429, 5.255785, 12.656944], [7.069326, 0.577936, 12.74215], [6.445994, 4.700565, 12.740118], [2.924433, -0.048491, 12.745557], [5.21405, -1.744851, 12.749002], [6.745778, 2.617643, 10.637281], [6.128259, 6.688376, 10.660687], [8.465652, 4.966326, 10.667021], [4.992777, 0.278726, 10.67846], [7.31725, -1.434712, 10.67779], [2.924415, 0.004039, 8.683101], [5.274204, -1.759964, 8.623596], [10.539953, 5.34917, 8.602357], [7.026071, 0.502019, 8.549035], [6.36663, 4.663095, 8.548341], [4.920696, 0.255888, 6.584552], [7.332503, -1.434481, 6.200254], [3.843982, 8.490392, 6.588774], [6.115787, 6.756864, 6.587461], [8.448305, 5.012096, 6.59893]]}, "relaxed_by_dft_angstrom": {"symbols": ["Au", "Au", "Au", "Au", "Au", "Au", "Au", "Au", "Au", "Au", "Au", "Au", "Au", "Au", "Au", "Au", "Au", "Au", "Au", "Au", "Au", "Au", "Au", "Au", "Au", "Au", "Au", "Au", "Au", "Au", "Au", "Au", "Au", "Au", "Au", "Au", "Au", "Au", "Au", "Au", "Au", "Au", "Au", "Au", "Au", "Au", "Au", "Sb", "Au", "Au", "Au", "Au", "Au", "Au", "Au", "Au", "Au", "Au", "Au", "Au", "Au", "Au", "Au", "Au", "Au", "Au", "Au", "Au", "Au", "Au", "Au", "Au", "Au", "Au", "Au", "Au", "Au", "Au", "Au", "Au", "Au", "Au", "Au", "Au", "Au", "Au", "Au", "Au", "Au", "Au", "Au", "Au", "Au", "Au", "Au", "Au", "Au", "Au", "Au", "Au"], "cell": [[8.748961, -2.91632, 0.0], [2.91632, 8.748961, 0.0], [1.749792, -0.583264, 21.268301]], "positions": [[10.526283, 2.260557, 17.218127], [4.689369, 2.326903, 16.853304], [4.67143, 5.305646, 17.210496], [7.663131, 2.338633, 17.216704], [10.450882, -0.601419, 17.212754], [11.934529, 3.805639, 19.193875], [6.121569, 3.743385, 19.204593], [9.054936, 0.870663, 19.291673], [3.248886, 0.914533, 19.188157], [3.270516, 3.765657, 19.191677], [0.019623, 0.005308, 0.000754], [10.524851, -0.585016, 21.268237], [10.517732, 2.338541, 21.26601], [2.922361, 2.90739, 0.014805], [2.919922, 5.832576, 0.001613], [1.506374, 1.4455, 2.091908], [10.170782, 1.479429, 2.074946], [10.22108, 4.351969, 2.072896], [4.381118, 4.383747, 1.99148], [7.304536, 1.502662, 2.078166], [2.874075, 2.991565, 4.081212], [3.011496, 5.870659, 4.05697], [5.740119, 2.934537, 4.049585], [8.74087, -0.033893, 4.077251], [8.865468, 2.952926, 4.365915], [2.694021, 1.991952, 14.726271], [10.861833, 3.247908, 14.732174], [4.350562, 4.322783, 14.721577], [6.68923, 2.665522, 14.724414], [9.060052, 0.872746, 15.084362], [4.691378, 2.329054, 12.648664], [4.14413, 6.406079, 12.750774], [9.361859, -1.106044, 12.756531], [8.764851, 2.868803, 12.739487], [11.057141, 1.180206, 12.746566], [9.644358, -3.19468, 10.681455], [9.070229, 0.880859, 10.640442], [2.626065, 2.048835, 10.68268], [10.833962, 3.212973, 10.66805], [4.397503, 4.381594, 10.671185], [8.813482, 2.944924, 8.674779], [2.429026, 4.08763, 8.564501], [4.688507, 2.335139, 8.630211], [4.082319, 6.395577, 8.579261], [9.33329, -1.12913, 8.572985], [10.772904, 3.343119, 6.562674], [4.291164, 4.460919, 6.200934], [6.778577, 2.609175, 6.506311], [9.170518, 0.950542, 6.562565], [2.650019, 2.012208, 6.590476], [4.697069, -0.657277, 17.212832], [10.519887, 5.242269, 16.857654], [7.591568, -0.524142, 17.214476], [1.831272, -0.578602, 17.21531], [7.529732, 5.230094, 17.211748], [6.099746, 0.891033, 19.191725], [9.041016, -2.086472, 19.200279], [6.142792, 6.699658, 19.286883], [9.07809, 3.830308, 19.190114], [9.105237, 6.678495, 19.188999], [5.843592, 2.915332, 0.009913], [7.615179, 5.241441, 21.268981], [4.690437, -0.57956, 21.260561], [8.765329, 5.82659, 0.010365], [5.831768, 0.001165, 0.003621], [7.351025, 4.355738, 2.089153], [4.3519, -1.442935, 2.074476], [4.350097, 1.412663, 2.094084], [7.309808, -1.445508, 1.994205], [4.417071, 7.346007, 2.064634], [8.760235, 5.89427, 4.069028], [5.88148, 0.001816, 4.074626], [11.640224, 5.838756, 4.075922], [5.864079, 5.806831, 4.068182], [2.932645, 0.012514, 4.455883], [8.527212, 4.898538, 14.730245], [5.025925, 0.334856, 14.727873], [7.256012, -1.50718, 14.729318], [9.597266, -3.155803, 14.726694], [6.138557, 6.704821, 15.084588], [10.515963, 5.25501, 12.656011], [7.067823, 0.574641, 12.747659], [6.446638, 4.709162, 12.753307], [2.927375, -0.051201, 12.747556], [5.216872, -1.74536, 12.755387], [6.742407, 2.62065, 10.662009], [6.132332, 6.691025, 10.661867], [8.464914, 4.965711, 10.675759], [4.992758, 0.274472, 10.679336], [7.318473, -1.434596, 10.674722], [2.925221, -0.001115, 8.685775], [5.294548, -1.761518, 8.620875], [10.547298, 5.338412, 8.603078], [7.024944, 0.524138, 8.539001], [6.370207, 4.656236, 8.562114], [4.92578, 0.266245, 6.599141], [7.33535, -1.463683, 6.196009], [3.865074, 8.46304, 6.587296], [6.154185, 6.737711, 6.595032], [8.456993, 4.990301, 6.601584]]}}, {"cell": "Σ5(100) twist boundary with one Sb", "site": "in place of one Au, 0.2 Å from site 3, 12 neighbours at 2.86–3.13 Å and the next at 3.96", "energy_from_the_grain_eV": -0.166, "k_mesh": [4, 4, 2], "energy_eV": -1309682.131177432, "stress_GPa": [[1.2777, 0.0263, -0.0316], [0.0263, 1.1952, -0.0573], [-0.0316, -0.0573, -0.3203]], "total_site_moment_bohr_magnetons": 0.0, "start_made_by": "relaxation in the learned potential PET-OMat", "start_angstrom": {"symbols": ["Au", "Au", "Au", "Au", "Au", "Au", "Au", "Au", "Au", "Au", "Au", "Au", "Au", "Au", "Au", "Au", "Au", "Au", "Au", "Au", "Au", "Au", "Au", "Au", "Au", "Au", "Au", "Au", "Au", "Au", "Au", "Au", "Au", "Au", "Au", "Au", "Au", "Au", "Au", "Au", "Au", "Au", "Au", "Au", "Au", "Au", "Au", "Au", "Au", "Au", "Au", "Au", "Au", "Au", "Au", "Au", "Au", "Au", "Au", "Au", "Au", "Au", "Au", "Au", "Au", "Au", "Au", "Au", "Au", "Sb", "Au", "Au", "Au", "Au", "Au", "Au", "Au", "Au", "Au", "Au", "Au", "Au", "Au", "Au", "Au", "Au", "Au", "Au", "Au", "Au", "Au", "Au", "Au", "Au", "Au", "Au", "Au", "Au", "Au", "Au"], "cell": [[8.748961, -2.91632, 0.0], [2.91632, 8.748961, 0.0], [1.749792, -0.583264, 21.268301]], "positions": [[10.556594, 2.238603, 17.183651], [4.691452, 2.327809, 16.844555], [4.694136, 5.289376, 17.210303], [7.677539, 2.312779, 17.191509], [10.457414, -0.624914, 17.197686], [11.950224, 3.778681, 19.190667], [6.139314, 3.718696, 19.191454], [9.072382, 0.851229, 19.269579], [3.257242, 0.890875, 19.171141], [3.280188, 3.744741, 19.17679], [0.018664, -0.025647, -0.001936], [10.530863, -0.608882, 21.254049], [10.521355, 2.30732, 21.259606], [2.934571, 2.883443, -0.009565], [2.927599, 5.800045, 0.017739], [1.50449, 1.461277, 2.075163], [10.169447, 1.448488, 2.084715], [10.145005, 4.293757, 2.116197], [4.390111, 4.28271, 2.010987], [7.318262, 1.44698, 2.083823], [2.907992, 2.932088, 4.080833], [2.960929, 5.765307, 4.110449], [5.758686, 2.789216, 4.114252], [8.760769, -0.052408, 4.103373], [8.738035, 2.918925, 4.456666], [2.695923, 2.020695, 14.708435], [10.846182, 3.280649, 14.714527], [4.335513, 4.354823, 14.711769], [6.68269, 2.707054, 14.716869], [9.062522, 0.879727, 15.066576], [4.686026, 2.363857, 12.639662], [4.148038, 6.447878, 12.741967], [9.362905, -1.085953, 12.739101], [8.756631, 2.909514, 12.721754], [11.051993, 1.21504, 12.732028], [9.645871, -3.160677, 10.6529], [9.062721, 0.911791, 10.647648], [2.632165, 2.091822, 10.652784], [10.824947, 3.24642, 10.654269], [4.389057, 4.429394, 10.667643], [8.773861, 2.969149, 8.672465], [2.396582, 4.133068, 8.570874], [4.699185, 2.42932, 8.596622], [4.09147, 6.420855, 8.570477], [9.302459, -1.098366, 8.581983], [10.759195, 3.331577, 6.585177], [4.368271, 4.382073, 6.256017], [6.77715, 2.670481, 6.609761], [9.103523, 0.976764, 6.580971], [2.592414, 2.058398, 6.613541], [4.708472, -0.679856, 17.191267], [10.521845, 5.242184, 16.840316], [7.606395, -0.547271, 17.202729], [1.837121, -0.60372, 17.206051], [7.540837, 5.203652, 17.198562], [6.112755, 0.872662, 19.159467], [9.052169, -2.114203, 19.188359], [6.156246, 6.675667, 19.283441], [9.108388, 3.79383, 19.154894], [9.115814, 6.648615, 19.170859], [5.849687, 2.855626, -0.005319], [7.631685, 5.166826, 21.237825], [4.725094, -0.601296, 21.222281], [8.769378, 5.784595, 0.005931], [5.853167, -0.043338, -0.013873], [7.309678, 4.279567, 2.098835], [4.367729, -1.521412, 2.068802], [4.372892, 1.344365, 2.086405], [7.311305, -1.481706, 2.002076], [4.429805, 7.352834, 2.212855], [8.739426, 5.850469, 4.081736], [5.890926, -0.066169, 4.086028], [11.567309, 5.828348, 4.141229], [5.895367, 5.638373, 4.168239], [2.958276, 0.039256, 4.511346], [8.523126, 4.94489, 14.705023], [5.024011, 0.361081, 14.721969], [7.261267, -1.480385, 14.703533], [9.604171, -3.131688, 14.721359], [6.142871, 6.715342, 15.069457], [10.520088, 5.280415, 12.635327], [7.066611, 0.615736, 12.739827], [6.442163, 4.75062, 12.739812], [2.925056, -0.008357, 12.723187], [5.219345, -1.696102, 12.730798], [6.729744, 2.675966, 10.658496], [6.144926, 6.746691, 10.648885], [8.463643, 5.016003, 10.653548], [4.994557, 0.334709, 10.652163], [7.307999, -1.401902, 10.665505], [2.946473, 0.04829, 8.665603], [5.315356, -1.690633, 8.569423], [10.524961, 5.346044, 8.594021], [7.013798, 0.596969, 8.56621], [6.388225, 4.740049, 8.583687], [4.953544, 0.425381, 6.579803], [7.299473, -1.412034, 6.249997], [3.85209, 8.477885, 6.616295], [6.183617, 6.80973, 6.586143], [8.430857, 4.983353, 6.608422]]}, "relaxed_by_dft_angstrom": {"symbols": ["Au", "Au", "Au", "Au", "Au", "Au", "Au", "Au", "Au", "Au", "Au", "Au", "Au", "Au", "Au", "Au", "Au", "Au", "Au", "Au", "Au", "Au", "Au", "Au", "Au", "Au", "Au", "Au", "Au", "Au", "Au", "Au", "Au", "Au", "Au", "Au", "Au", "Au", "Au", "Au", "Au", "Au", "Au", "Au", "Au", "Au", "Au", "Au", "Au", "Au", "Au", "Au", "Au", "Au", "Au", "Au", "Au", "Au", "Au", "Au", "Au", "Au", "Au", "Au", "Au", "Au", "Au", "Au", "Au", "Sb", "Au", "Au", "Au", "Au", "Au", "Au", "Au", "Au", "Au", "Au", "Au", "Au", "Au", "Au", "Au", "Au", "Au", "Au", "Au", "Au", "Au", "Au", "Au", "Au", "Au", "Au", "Au", "Au", "Au", "Au"], "cell": [[8.748961, -2.91632, 0.0], [2.91632, 8.748961, 0.0], [1.749792, -0.583264, 21.268301]], "positions": [[10.549685, 2.241925, 17.184217], [4.691502, 2.325612, 16.838503], [4.687769, 5.291116, 17.208107], [7.670618, 2.314862, 17.193028], [10.457279, -0.624284, 17.19327], [11.947094, 3.777356, 19.190443], [6.130025, 3.714616, 19.186887], [9.068055, 0.847184, 19.268042], [3.260541, 0.895217, 19.164737], [3.273, 3.74532, 19.172969], [0.027247, -0.02098, -0.002003], [10.531771, -0.608258, 21.248657], [10.518609, 2.306233, 21.260213], [2.93333, 2.884073, -0.008413], [2.923358, 5.806021, 0.015607], [1.506973, 1.462594, 2.078555], [10.169462, 1.456999, 2.085252], [10.147064, 4.299519, 2.119205], [4.389674, 4.288453, 1.998544], [7.31794, 1.448716, 2.075085], [2.915399, 2.934019, 4.079309], [2.958824, 5.766831, 4.108278], [5.769878, 2.804066, 4.102304], [8.76475, -0.050025, 4.10209], [8.740592, 2.915323, 4.462313], [2.698657, 2.021151, 14.70545], [10.852273, 3.280392, 14.713725], [4.34133, 4.354673, 14.709194], [6.684226, 2.702607, 14.714702], [9.059002, 0.883008, 15.070014], [4.687118, 2.36663, 12.637376], [4.149586, 6.448058, 12.742069], [9.362053, -1.083599, 12.738903], [8.757193, 2.911554, 12.721747], [11.049669, 1.214862, 12.734749], [9.646704, -3.160347, 10.653723], [9.059365, 0.913626, 10.649366], [2.631104, 2.094175, 10.654377], [10.824461, 3.247484, 10.655759], [4.386798, 4.429308, 10.668491], [8.771437, 2.968835, 8.673064], [2.392232, 4.130208, 8.575318], [4.697639, 2.43041, 8.594744], [4.091536, 6.417969, 8.574575], [9.300149, -1.101012, 8.584267], [10.763778, 3.321769, 6.588386], [4.371043, 4.379436, 6.248206], [6.775208, 2.6554, 6.60387], [9.099296, 0.970159, 6.586669], [2.592143, 2.059355, 6.615052], [4.708622, -0.680559, 17.194139], [10.52555, 5.241405, 16.838855], [7.603932, -0.547773, 17.2014], [1.838509, -0.603973, 17.204207], [7.537855, 5.204576, 17.199593], [6.114065, 0.867648, 19.16089], [9.051575, -2.113717, 19.179987], [6.152358, 6.674092, 19.2867], [9.104286, 3.792193, 19.152206], [9.116318, 6.646111, 19.174798], [5.851012, 2.861778, -0.009593], [7.628766, 5.17119, 21.234772], [4.716955, -0.604194, 21.229436], [8.776658, 5.782936, 0.002709], [5.851593, -0.040469, -0.012642], [7.3099, 4.289989, 2.096202], [4.375761, -1.516679, 2.063156], [4.371138, 1.342529, 2.089106], [7.319461, -1.483005, 1.997609], [4.440002, 7.349382, 2.238387], [8.734971, 5.866125, 4.085859], [5.899288, -0.049905, 4.084713], [11.567432, 5.828064, 4.141651], [5.886702, 5.650523, 4.158574], [2.958673, 0.041409, 4.536208], [8.525872, 4.940451, 14.7072], [5.019495, 0.356776, 14.719044], [7.260214, -1.481371, 14.704481], [9.606954, -3.127383, 14.720591], [6.143746, 6.714164, 15.074681], [10.522023, 5.282337, 12.635652], [7.064563, 0.614248, 12.740706], [6.443062, 4.751741, 12.739968], [2.925646, -0.007724, 12.720272], [5.217982, -1.699591, 12.732821], [6.727734, 2.677232, 10.65783], [6.143313, 6.745154, 10.646056], [8.462767, 5.01478, 10.655466], [4.992887, 0.332622, 10.655018], [7.306632, -1.403326, 10.667341], [2.947254, 0.049396, 8.670131], [5.316617, -1.700029, 8.571437], [10.527118, 5.344162, 8.594781], [7.009213, 0.594862, 8.574088], [6.387972, 4.733453, 8.581322], [4.95507, 0.41269, 6.58627], [7.302558, -1.414811, 6.243759], [3.854562, 8.473362, 6.617608], [6.186162, 6.799471, 6.589528], [8.435057, 4.970837, 6.604374]]}}, {"cell": "Σ5(100) twist boundary with one Sb", "site": "interstitial, 9 neighbours at 2.65–3.07 Å and the next at 3.54", "energy_from_the_grain_eV": -0.081, "k_mesh": [4, 4, 2], "energy_eV": -1322845.3746675383, "stress_GPa": [[-0.5769, -0.0515, 0.1605], [-0.0515, -0.8476, -0.2301], [0.1605, -0.2301, -1.9731]], "total_site_moment_bohr_magnetons": 0.0, "start_made_by": "relaxation in the learned potential PET-OMat", "start_angstrom": {"symbols": ["Au", "Au", "Au", "Au", "Au", "Au", "Au", "Au", "Au", "Au", "Au", "Au", "Au", "Au", "Au", "Au", "Au", "Au", "Au", "Au", "Au", "Au", "Au", "Au", "Au", "Au", "Au", "Au", "Au", "Au", "Au", "Au", "Au", "Au", "Au", "Au", "Au", "Au", "Au", "Au", "Au", "Au", "Au", "Au", "Au", "Au", "Au", "Au", "Au", "Au", "Au", "Au", "Au", "Au", "Au", "Au", "Au", "Au", "Au", "Au", "Au", "Au", "Au", "Au", "Au", "Au", "Au", "Au", "Au", "Au", "Au", "Au", "Au", "Au", "Au", "Au", "Au", "Au", "Au", "Au", "Au", "Au", "Au", "Au", "Au", "Au", "Au", "Au", "Au", "Au", "Au", "Au", "Au", "Au", "Au", "Au", "Au", "Au", "Au", "Au", "Sb"], "cell": [[8.748961, -2.91632, 0.0], [2.91632, 8.748961, 0.0], [1.749792, -0.583264, 21.268301]], "positions": [[10.380383, 2.39461, 17.301246], [4.868813, 3.150902, 17.028876], [4.331696, 5.916553, 16.766138], [7.582544, 2.159981, 17.267085], [10.8167, -0.31496, 17.224364], [11.877756, 3.917731, 19.248564], [6.136287, 3.830467, 19.431817], [9.040033, 0.972504, 19.383676], [3.079757, 1.031398, 19.478581], [3.268907, 3.955086, 19.336974], [-0.061535, 0.013344, 0.106105], [10.472035, -0.428686, 21.465393], [10.488481, 2.455064, 21.31997], [2.901935, 2.993818, 0.131183], [2.890038, 5.943728, 0.085055], [1.46024, 1.504082, 2.138766], [10.166317, 1.569686, 2.192528], [10.145336, 4.406117, 2.17055], [4.367629, 4.442811, 2.050664], [7.285462, 1.600587, 2.155788], [2.864295, 3.042678, 4.15876], [2.988794, 5.915694, 4.113647], [5.758265, 2.977974, 4.133498], [8.711287, -0.024842, 4.082315], [8.771781, 2.920611, 4.459003], [2.715465, 1.842942, 14.674483], [10.944065, 3.085397, 14.688289], [4.416004, 4.205527, 14.550216], [6.740257, 2.520285, 14.702191], [9.166708, 0.86629, 15.068943], [4.751265, 2.207669, 12.570643], [4.18086, 6.262559, 12.590649], [9.484013, -1.332081, 12.632616], [8.863994, 2.75844, 12.706149], [11.086714, 1.0027, 12.683315], [9.699116, -3.368519, 10.572855], [9.145235, 0.741476, 10.588402], [2.70478, 1.913761, 10.587575], [10.876345, 3.066605, 10.608916], [4.454015, 4.250542, 10.595988], [8.816604, 2.809662, 8.632242], [2.457809, 3.948001, 8.544081], [4.761296, 2.26341, 8.558203], [4.153389, 6.253417, 8.522268], [9.361291, -1.290661, 8.52452], [10.783587, 3.145959, 6.601573], [4.416202, 4.338728, 6.249452], [6.817598, 2.456875, 6.550872], [9.1781, 0.815851, 6.577642], [2.655425, 1.889791, 6.577457], [4.094179, 0.581727, 16.98942], [10.525311, 5.115443, 16.753521], [8.050218, -0.644158, 17.269245], [1.471477, -0.14624, 17.415657], [7.022299, 4.925899, 17.03658], [5.991343, 0.960158, 19.220925], [8.922386, -1.913978, 19.572646], [6.044968, 6.785074, 19.111377], [8.981445, 4.066387, 19.100222], [8.977255, 6.885574, 19.28086], [5.866291, 3.021903, 0.100175], [7.541193, 5.373975, 21.302293], [4.5906, -0.504352, 21.317736], [8.621934, 5.87276, 0.101561], [5.718745, 0.173059, 0.140002], [7.317053, 4.428744, 2.177257], [4.292446, -1.363176, 2.142952], [4.290171, 1.501251, 2.197845], [7.220863, -1.413317, 2.046644], [4.366521, 7.402076, 2.131649], [8.693544, 5.979232, 4.157552], [5.887655, 0.089178, 4.100174], [11.588141, 5.885804, 4.112057], [5.804437, 5.825924, 4.09726], [2.928548, 0.003938, 4.451018], [8.566247, 4.739135, 14.69864], [5.130277, 0.199058, 14.492363], [7.625805, -1.566928, 14.65083], [9.812956, -3.423593, 14.698135], [6.210555, 6.512277, 14.698232], [10.600931, 5.110262, 12.646407], [7.218314, 0.459669, 12.671643], [6.54816, 4.514228, 12.60511], [3.017949, -0.178642, 12.599954], [5.383236, -1.913926, 12.635054], [6.809851, 2.475553, 10.603816], [6.23654, 6.55648, 10.573281], [8.560454, 4.824519, 10.597473], [5.076853, 0.154149, 10.605536], [7.401267, -1.576897, 10.618826], [2.987054, -0.113541, 8.632252], [5.388958, -1.876702, 8.556838], [10.588712, 5.185107, 8.543057], [7.080918, 0.428961, 8.537299], [6.445434, 4.54359, 8.523397], [4.967797, 0.237674, 6.603914], [7.334419, -1.492362, 6.243536], [3.89275, 8.280694, 6.536243], [6.272188, 6.663593, 6.588466], [8.485539, 4.821193, 6.573289], [8.466647, 7.118097, 16.564825]]}, "relaxed_by_dft_angstrom": {"symbols": ["Au", "Au", "Au", "Au", "Au", "Au", "Au", "Au", "Au", "Au", "Au", "Au", "Au", "Au", "Au", "Au", "Au", "Au", "Au", "Au", "Au", "Au", "Au", "Au", "Au", "Au", "Au", "Au", "Au", "Au", "Au", "Au", "Au", "Au", "Au", "Au", "Au", "Au", "Au", "Au", "Au", "Au", "Au", "Au", "Au", "Au", "Au", "Au", "Au", "Au", "Au", "Au", "Au", "Au", "Au", "Au", "Au", "Au", "Au", "Au", "Au", "Au", "Au", "Au", "Au", "Au", "Au", "Au", "Au", "Au", "Au", "Au", "Au", "Au", "Au", "Au", "Au", "Au", "Au", "Au", "Au", "Au", "Au", "Au", "Au", "Au", "Au", "Au", "Au", "Au", "Au", "Au", "Au", "Au", "Au", "Au", "Au", "Au", "Au", "Au", "Sb"], "cell": [[8.748961, -2.91632, 0.0], [2.91632, 8.748961, 0.0], [1.749792, -0.583264, 21.268301]], "positions": [[10.371978, 2.370283, 17.285106], [4.867044, 3.196056, 17.041853], [4.338764, 5.944949, 16.73509], [7.569787, 2.148583, 17.258063], [10.811791, -0.322456, 17.216828], [11.875379, 3.898382, 19.231817], [6.130431, 3.815724, 19.427479], [9.032262, 0.968896, 19.37769], [3.085794, 1.013853, 19.479072], [3.258207, 3.946241, 19.340681], [-0.056568, 0.010368, 0.106904], [10.466682, -0.431876, 21.455537], [10.47666, 2.453553, 21.31785], [2.887869, 2.995539, 0.137055], [2.890206, 5.943428, 0.084907], [1.457724, 1.50645, 2.147732], [10.160013, 1.577436, 2.183888], [10.145887, 4.406633, 2.173195], [4.366025, 4.449148, 2.052384], [7.282835, 1.608886, 2.164944], [2.853364, 3.056726, 4.15694], [2.995102, 5.92418, 4.116561], [5.745523, 2.977326, 4.131751], [8.708098, -0.021494, 4.082323], [8.769409, 2.925611, 4.453823], [2.719726, 1.859302, 14.664485], [10.941712, 3.091311, 14.682123], [4.410301, 4.195122, 14.540905], [6.732878, 2.521891, 14.701363], [9.163277, 0.849033, 15.036575], [4.753482, 2.200606, 12.566578], [4.181176, 6.272436, 12.592739], [9.471265, -1.310315, 12.656128], [8.853536, 2.751701, 12.702079], [11.092822, 1.021771, 12.661999], [9.694507, -3.350596, 10.583027], [9.140109, 0.741507, 10.584356], [2.700133, 1.919158, 10.590024], [10.873166, 3.073553, 10.597636], [4.45711, 4.247214, 10.600621], [8.813123, 2.802718, 8.627559], [2.466755, 3.950305, 8.54236], [4.766803, 2.262222, 8.549939], [4.154874, 6.25523, 8.534743], [9.367497, -1.286204, 8.520498], [10.787097, 3.149514, 6.603561], [4.418685, 4.335725, 6.249656], [6.820528, 2.450318, 6.543925], [9.186094, 0.815723, 6.576296], [2.667388, 1.890748, 6.575617], [4.120981, 0.605875, 16.987279], [10.535538, 5.106218, 16.751002], [8.065808, -0.643807, 17.247922], [1.50691, -0.145249, 17.411435], [7.031723, 4.941309, 17.05961], [5.990682, 0.953784, 19.247794], [8.925296, -1.931586, 19.552505], [6.039367, 6.768005, 19.140593], [8.990694, 4.054633, 19.109026], [8.979255, 6.876007, 19.300872], [5.853935, 3.011061, 0.100208], [7.543532, 5.364972, 21.310943], [4.593787, -0.507137, 21.334405], [8.637462, 5.870155, 0.098717], [5.734314, 0.163428, 0.14445], [7.311846, 4.432864, 2.1707], [4.297384, -1.36239, 2.148365], [4.285987, 1.50157, 2.19948], [7.229075, -1.41225, 2.045561], [4.372963, 7.406708, 2.146918], [8.697668, 5.97521, 4.152563], [5.888559, 0.088702, 4.098909], [11.589031, 5.887673, 4.116883], [5.813711, 5.82143, 4.103855], [2.93243, 0.004413, 4.451224], [8.563493, 4.729255, 14.70781], [5.116241, 0.204235, 14.495834], [7.574593, -1.596774, 14.655615], [9.815017, -3.401135, 14.708289], [6.230585, 6.505914, 14.679588], [10.599208, 5.106732, 12.643375], [7.206631, 0.452136, 12.671486], [6.546978, 4.518825, 12.604695], [3.00617, -0.177075, 12.601251], [5.376064, -1.911175, 12.630096], [6.808328, 2.47702, 10.598462], [6.233439, 6.558757, 10.572586], [8.560823, 4.822566, 10.596854], [5.075411, 0.155737, 10.600924], [7.40353, -1.579213, 10.62], [2.986537, -0.111572, 8.639273], [5.39313, -1.877506, 8.559901], [10.591743, 5.185035, 8.540931], [7.082199, 0.421286, 8.534355], [6.446907, 4.543576, 8.522707], [4.968527, 0.230512, 6.603765], [7.33848, -1.500223, 6.243253], [3.901122, 8.283652, 6.542381], [6.271482, 6.66013, 6.597654], [8.486262, 4.81839, 6.575341], [8.467058, 7.152992, 16.593218]]}}], "run_times": ["r²SCAN equation of state in the DFT code (1 atoms): 14 s on 16 vCPUs (Intel Xeon).", "vibrations with the learned potential PET-OMat (108 atoms): 68 s on 16 vCPUs (Intel Xeon).", "search for sites, and vibrations, with the learned potential PET-OMat, 4 runs (96 to 108 atoms): 111 to 271 s each on 16 vCPUs (AMD EPYC).", "r²SCAN relaxation, 7 runs (96 to 108 atoms): 83 to 344 s each on 16 vCPUs (AMD EPYC, Intel Xeon).", "search for the boundary's structure with the learned potential PET-OMat, 3 runs (96 to 100 atoms): 54 to 71 s each on 16 vCPUs (AMD EPYC, Intel Xeon).", "r²SCAN relaxation, 8 runs (96 to 101 atoms): 173 to 427 s each on 60 vCPUs (AMD EPYC, Intel Xeon)."]}